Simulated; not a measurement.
{"material": "Si in Co at 700 K", "family": "solutes at the grain boundaries of liners, plugs and other chip metals", "design": {"metal": "Co", "solute": "Si", "kelvin": 700}, "subject": "A solute's segregation to high-angle grain boundaries of a metal", "method": "The DFT code: r²SCAN with PAW at 420 eV and Gaussian smearing of 0.2 eV, extrapolated to none, with spin where the host is Co, and a starting spin on solutes that may keep one. One solute lies in a crystal of 96 to 128 atoms, or at one of three high-angle boundaries in a periodic bicrystal of 80 to 112. The learned potential PET-OMat (or PET-MAD, for Ti, and for O and F in Co, Mo and W) picks up to four sites at each, and DFT relaxes them. The boundaries' widths, the harmonic vibrations and the thermal expansion come from such a potential. White and Coghlan's isotherm combines the sites. Each energy is corrected, from DFT's stress, for the strain that the cell would release if the grain could swell or the boundary widen. The boundary's stiffness is the potential's.", "check_against_measurements": {"summary": "No usable free energy of one solute was found measured in any of these metals, so the checks are on others. On fourteen pairs in Cu, Ni, Al, Pt and Nb, the change between two solutes was 0.28 eV off, against 0.46 for predicting no change, and on ten in Fe it was 0.55 against 0.35, mostly since P and S were 1.1 and 0.7 eV too strong, with nearly every large change in the right direction. The measured values were about 0.6 of ours, so the error grows with the strength. Four pairs in hcp metals were checked, which is too few for a verdict. Ca and Y in Mg (−0.37 and −0.25 eV) were near the −0.32 and −0.27 that we derived from single boundaries' profiles (Mouhib 2024, whose own value from the peak is about −0.16, and Robson 2016). Co and Cr in Zr were too strong by 1.2 and 0.5 eV, against tracer diffusion's −0.07 and 0 (Corvalán Moya 2007), and the cause is unchecked. In an as-grown Ru film, which needn't be at equilibrium, one impurity that segregates in our calculation wasn't enriched at the boundaries (Wang and co-workers). Nothing checks the deepest site or the added volume, and the clean boundaries' energies, which the reports print, failed a check against hot metals, by threefold in W and Mo.", "properties": {"free energy of segregation to the boundaries": {"bar": "unchecked", "least_change_taken_as_resolved": "0.7 eV"}}, "failed": {"a clean boundary's energy": "an error in a change of 0.60 in the logarithm, against a bar of 0.30 and 0.50 for predicting no change"}}, "limits": "Three ordered boundaries stand for a polycrystal's. The sites fill independently, so solutes neither attract nor repel one another, beyond their own images 5 to 10 Å away. Whether the solute would dissolve or precipitate isn't tested. A site is set aside if the boundary rebuilds around it and stays so without the solute. In the small cell one grain can slide about 1 Å towards a solute. Such sites are kept, and their number is rough. A solute with no preference comes out near −0.05 eV, since the sites that are counted can make several monolayers. The boundaries in Ti, hcp Co and Au include twins or other boundaries of low energy, since some that are more general rebuild in the potential. r²SCAN in the DFT code gives hcp Co a fault of −75 mJ/m², against a measured 27 (Korner 1983), and magnetises Pd, which is held nonmagnetic here. The causes are unchecked. A solute with spin starts from one state in each cell, and no lower one is sought. In test cells of non-magnetic metals, of which only Cu's had a grain boundary, other starts lowered none by more than 0.13 eV, except Co in Au (0.7 eV). At the twist boundaries of Ti and hcp Co, the k-mesh lacks some of the cell's symmetry along its long axis, which the DFT code may warn of. The effect wasn't measured.", "values": [{"property": "volume that one dissolved atom adds", "value": -0.064, "unit": "Å³"}, {"property": "free energy of segregation to the boundaries", "value": -0.325, "unit": "eV"}, {"property": "segregation energy at the deepest site that was calculated", "value": -0.476, "unit": "eV"}], "free_energy_of_segregation_eV_by_kelvin": {"400": -0.353, "500": -0.342, "600": -0.333, "700": -0.325, "800": -0.317, "900": -0.31}, "report": "Co is fcc here, with a = 3.514 Å and a bulk modulus of 210 GPa, and is ferromagnetic, with 1.95 µB an atom.\nIn the grain, Si (in place of one Co, 12 neighbours at 2.49 Å and the next at 3.52) changes the volume by -0.06 Å³, or -1% of one Co atom's. The learned potential PET-OMat relaxed that cell, and r²SCAN relaxed it further.\nThe energy to move one Si from the grain to each site, without vibrations, so that a negative one attracts it. The learned potential PET-OMat picked and first relaxed these sites, and r²SCAN in the DFT code relaxed them further wherever its forces asked for that. A site's number names a place in that clean boundary, and is the same for every solute in this metal. Its count can take in other sites that are nearly alike.\n  Σ5(210) tilt, clean 1.48 J/m² at 0 K:\n    -0.48 eV, counted as 7.2 sites/nm² (interstitial, 11 neighbours at 2.20–2.85 Å and the next at 3.49)\n    -0.32 eV, counted as 14.5 sites/nm² (in place of one Co, 0.1 Å from site 1, with like sites only 2.18 Å apart, 10 neighbours at 2.21–2.74 Å and the next at 3.27)\n    -0.06 eV, counted as 14.5 sites/nm² (in place of one Co, 0.1 Å from site 2, 11 neighbours at 2.38–2.56 Å and the next at 3.42)\n    Sites set aside, since the metal stayed rebuilt in the potential once the solute was gone: 3.\n  Σ5(310) tilt, clean 1.42 J/m² at 0 K:\n    -0.47 eV, counted as 5.1 sites/nm² (in place of one Co, 0.0 Å from site 1, 10 neighbours at 2.36–2.49 Å and the next at 3.37)\n    -0.40 eV, counted as 10.2 sites/nm² (in place of one Co, 0.0 Å from site 3, with like sites only 2.21 Å apart, 10 neighbours at 2.23–2.62 Å and the next at 3.31)\n    -0.33 eV, counted as 5.1 sites/nm² (interstitial, 11 neighbours at 2.24–2.73 Å and the next at 3.56)\n    Sites set aside, since the metal stayed rebuilt in the potential once the solute was gone: 2.\n  Σ5(100) twist, clean 1.22 J/m² at 0 K:\n    -0.23 eV, counted as 25.9 sites/nm² (in place of one Co, 0.1 Å from site 3, 10 neighbours at 2.32–2.57 Å and the next at 3.36)\n    +0.00 eV, counted as 3.2 sites/nm² (in place of one Co, 0.0 Å from site 5, 12 neighbours at 2.55–2.56 Å and the next at 3.48)\n    +0.01 eV, counted as 3.2 sites/nm² (in place of one Co, 0.0 Å from site 5, 12 neighbours at 2.47–2.68 Å and the next at 3.41)\n    +0.52 eV, counted as 6.5 sites/nm² (interstitial, 9 neighbours at 2.18–2.48 Å and the next at 3.07)\nTo the three boundaries together, at 700 K and a quarter of a monolayer, the free energy of segregation is -0.32 eV. It would be -0.38 without the vibrations and thermal expansion, which are the learned potential's, on the structures that it relaxed.", "cells": [{"cell": "clean grain", "dft_version": "0.2.0", "k_mesh": [6, 6, 6], "energy_eV": -554207.6411889852, "stress_GPa": [[0.1289, 0.0, -0.0], [0.0, 0.1289, 0.0], [-0.0, 0.0, 0.1289]], "total_site_moment_bohr_magnetons": 210.28, "start_made_by": "the ideal lattice", "start_angstrom": {"symbols": ["Co", "Co", "Co", "Co", "Co", "Co", "Co", "Co", "Co", "Co", "Co", "Co", "Co", "Co", "Co", "Co", "Co", "Co", "Co", "Co", "Co", "Co", "Co", "Co", "Co", "Co", "Co", "Co", "Co", "Co", "Co", "Co", "Co", "Co", "Co", "Co", "Co", "Co", "Co", "Co", "Co", "Co", "Co", "Co", "Co", "Co", "Co", "Co", "Co", "Co", "Co", "Co", "Co", "Co", "Co", "Co", "Co", "Co", "Co", "Co", "Co", "Co", "Co", "Co", "Co", "Co", "Co", "Co", "Co", "Co", "Co", "Co", "Co", "Co", "Co", "Co", "Co", "Co", "Co", "Co", "Co", "Co", "Co", "Co", "Co", "Co", "Co", "Co", "Co", "Co", "Co", "Co", "Co", "Co", "Co", "Co", "Co", "Co", "Co", "Co", "Co", "Co", "Co", "Co", "Co", "Co", "Co", "Co"], "cell": [[10.5414, 0.0, 0.0], [0.0, 10.5414, 0.0], [0.0, 0.0, 10.5414]], "positions": [[0.0, 0.0, 0.0], [0.0, 1.7569, 1.7569], [1.7569, 0.0, 1.7569], [1.7569, 1.7569, 0.0], [0.0, 0.0, 3.5138], [0.0, 1.7569, 5.2707], [1.7569, 0.0, 5.2707], [1.7569, 1.7569, 3.5138], [0.0, 0.0, 7.0276], [0.0, 1.7569, 8.7845], [1.7569, 0.0, 8.7845], [1.7569, 1.7569, 7.0276], [0.0, 3.5138, 0.0], [0.0, 5.2707, 1.7569], [1.7569, 3.5138, 1.7569], [1.7569, 5.2707, 0.0], [0.0, 3.5138, 3.5138], [0.0, 5.2707, 5.2707], [1.7569, 3.5138, 5.2707], [1.7569, 5.2707, 3.5138], [0.0, 3.5138, 7.0276], [0.0, 5.2707, 8.7845], [1.7569, 3.5138, 8.7845], [1.7569, 5.2707, 7.0276], [0.0, 7.0276, 0.0], [0.0, 8.7845, 1.7569], [1.7569, 7.0276, 1.7569], [1.7569, 8.7845, 0.0], [0.0, 7.0276, 3.5138], [0.0, 8.7845, 5.2707], [1.7569, 7.0276, 5.2707], [1.7569, 8.7845, 3.5138], [0.0, 7.0276, 7.0276], [0.0, 8.7845, 8.7845], [1.7569, 7.0276, 8.7845], [1.7569, 8.7845, 7.0276], [3.5138, 0.0, 0.0], [3.5138, 1.7569, 1.7569], [5.2707, 0.0, 1.7569], [5.2707, 1.7569, 0.0], [3.5138, 0.0, 3.5138], [3.5138, 1.7569, 5.2707], [5.2707, 0.0, 5.2707], [5.2707, 1.7569, 3.5138], [3.5138, 0.0, 7.0276], [3.5138, 1.7569, 8.7845], [5.2707, 0.0, 8.7845], [5.2707, 1.7569, 7.0276], [3.5138, 3.5138, 0.0], [3.5138, 5.2707, 1.7569], [5.2707, 3.5138, 1.7569], [5.2707, 5.2707, 0.0], [3.5138, 3.5138, 3.5138], [3.5138, 5.2707, 5.2707], [5.2707, 3.5138, 5.2707], [5.2707, 5.2707, 3.5138], [3.5138, 3.5138, 7.0276], [3.5138, 5.2707, 8.7845], [5.2707, 3.5138, 8.7845], [5.2707, 5.2707, 7.0276], [3.5138, 7.0276, 0.0], [3.5138, 8.7845, 1.7569], [5.2707, 7.0276, 1.7569], [5.2707, 8.7845, 0.0], [3.5138, 7.0276, 3.5138], [3.5138, 8.7845, 5.2707], [5.2707, 7.0276, 5.2707], [5.2707, 8.7845, 3.5138], [3.5138, 7.0276, 7.0276], [3.5138, 8.7845, 8.7845], [5.2707, 7.0276, 8.7845], [5.2707, 8.7845, 7.0276], [7.0276, 0.0, 0.0], [7.0276, 1.7569, 1.7569], [8.7845, 0.0, 1.7569], [8.7845, 1.7569, 0.0], [7.0276, 0.0, 3.5138], [7.0276, 1.7569, 5.2707], [8.7845, 0.0, 5.2707], [8.7845, 1.7569, 3.5138], [7.0276, 0.0, 7.0276], [7.0276, 1.7569, 8.7845], [8.7845, 0.0, 8.7845], [8.7845, 1.7569, 7.0276], [7.0276, 3.5138, 0.0], [7.0276, 5.2707, 1.7569], [8.7845, 3.5138, 1.7569], [8.7845, 5.2707, 0.0], [7.0276, 3.5138, 3.5138], [7.0276, 5.2707, 5.2707], [8.7845, 3.5138, 5.2707], [8.7845, 5.2707, 3.5138], [7.0276, 3.5138, 7.0276], [7.0276, 5.2707, 8.7845], [8.7845, 3.5138, 8.7845], [8.7845, 5.2707, 7.0276], [7.0276, 7.0276, 0.0], [7.0276, 8.7845, 1.7569], [8.7845, 7.0276, 1.7569], [8.7845, 8.7845, 0.0], [7.0276, 7.0276, 3.5138], [7.0276, 8.7845, 5.2707], [8.7845, 7.0276, 5.2707], [8.7845, 8.7845, 3.5138], [7.0276, 7.0276, 7.0276], [7.0276, 8.7845, 8.7845], [8.7845, 7.0276, 8.7845], [8.7845, 8.7845, 7.0276]]}, "relaxed_by_dft_angstrom": {"symbols": ["Co", "Co", "Co", "Co", "Co", "Co", "Co", "Co", "Co", "Co", "Co", "Co", "Co", "Co", "Co", "Co", "Co", "Co", "Co", "Co", "Co", "Co", "Co", "Co", "Co", "Co", "Co", "Co", "Co", "Co", "Co", "Co", "Co", "Co", "Co", "Co", "Co", "Co", "Co", "Co", "Co", "Co", "Co", "Co", "Co", "Co", "Co", "Co", "Co", "Co", "Co", "Co", "Co", "Co", "Co", "Co", "Co", "Co", "Co", "Co", "Co", "Co", "Co", "Co", "Co", "Co", "Co", "Co", "Co", "Co", "Co", "Co", "Co", "Co", "Co", "Co", "Co", "Co", "Co", "Co", "Co", "Co", "Co", "Co", "Co", "Co", "Co", "Co", "Co", "Co", "Co", "Co", "Co", "Co", "Co", "Co", "Co", "Co", "Co", "Co", "Co", "Co", "Co", "Co", "Co", "Co", "Co", "Co"], "cell": [[10.5414, 0.0, 0.0], [0.0, 10.5414, 0.0], [0.0, 0.0, 10.5414]], "positions": [[0.0, 0.0, 0.0], [0.0, 1.7569, 1.7569], [1.7569, 0.0, 1.7569], [1.7569, 1.7569, 0.0], [0.0, 0.0, 3.5138], [0.0, 1.7569, 5.2707], [1.7569, 0.0, 5.2707], [1.7569, 1.7569, 3.5138], [0.0, 0.0, 7.0276], [0.0, 1.7569, 8.7845], [1.7569, 0.0, 8.7845], [1.7569, 1.7569, 7.0276], [0.0, 3.5138, 0.0], [0.0, 5.2707, 1.7569], [1.7569, 3.5138, 1.7569], [1.7569, 5.2707, 0.0], [0.0, 3.5138, 3.5138], [0.0, 5.2707, 5.2707], [1.7569, 3.5138, 5.2707], [1.7569, 5.2707, 3.5138], [0.0, 3.5138, 7.0276], [0.0, 5.2707, 8.7845], [1.7569, 3.5138, 8.7845], [1.7569, 5.2707, 7.0276], [0.0, 7.0276, 0.0], [0.0, 8.7845, 1.7569], [1.7569, 7.0276, 1.7569], [1.7569, 8.7845, 0.0], [0.0, 7.0276, 3.5138], [0.0, 8.7845, 5.2707], [1.7569, 7.0276, 5.2707], [1.7569, 8.7845, 3.5138], [0.0, 7.0276, 7.0276], [0.0, 8.7845, 8.7845], [1.7569, 7.0276, 8.7845], [1.7569, 8.7845, 7.0276], [3.5138, 0.0, 0.0], [3.5138, 1.7569, 1.7569], [5.2707, 0.0, 1.7569], [5.2707, 1.7569, 0.0], [3.5138, 0.0, 3.5138], [3.5138, 1.7569, 5.2707], [5.2707, 0.0, 5.2707], [5.2707, 1.7569, 3.5138], [3.5138, 0.0, 7.0276], [3.5138, 1.7569, 8.7845], [5.2707, 0.0, 8.7845], [5.2707, 1.7569, 7.0276], [3.5138, 3.5138, 0.0], [3.5138, 5.2707, 1.7569], [5.2707, 3.5138, 1.7569], [5.2707, 5.2707, 0.0], [3.5138, 3.5138, 3.5138], [3.5138, 5.2707, 5.2707], [5.2707, 3.5138, 5.2707], [5.2707, 5.2707, 3.5138], [3.5138, 3.5138, 7.0276], [3.5138, 5.2707, 8.7845], [5.2707, 3.5138, 8.7845], [5.2707, 5.2707, 7.0276], [3.5138, 7.0276, 0.0], [3.5138, 8.7845, 1.7569], [5.2707, 7.0276, 1.7569], [5.2707, 8.7845, 0.0], [3.5138, 7.0276, 3.5138], [3.5138, 8.7845, 5.2707], [5.2707, 7.0276, 5.2707], [5.2707, 8.7845, 3.5138], [3.5138, 7.0276, 7.0276], [3.5138, 8.7845, 8.7845], [5.2707, 7.0276, 8.7845], [5.2707, 8.7845, 7.0276], [7.0276, 0.0, 0.0], [7.0276, 1.7569, 1.7569], [8.7845, 0.0, 1.7569], [8.7845, 1.7569, 0.0], [7.0276, 0.0, 3.5138], [7.0276, 1.7569, 5.2707], [8.7845, 0.0, 5.2707], [8.7845, 1.7569, 3.5138], [7.0276, 0.0, 7.0276], [7.0276, 1.7569, 8.7845], [8.7845, 0.0, 8.7845], [8.7845, 1.7569, 7.0276], [7.0276, 3.5138, 0.0], [7.0276, 5.2707, 1.7569], [8.7845, 3.5138, 1.7569], [8.7845, 5.2707, 0.0], [7.0276, 3.5138, 3.5138], [7.0276, 5.2707, 5.2707], [8.7845, 3.5138, 5.2707], [8.7845, 5.2707, 3.5138], [7.0276, 3.5138, 7.0276], [7.0276, 5.2707, 8.7845], [8.7845, 3.5138, 8.7845], [8.7845, 5.2707, 7.0276], [7.0276, 7.0276, 0.0], [7.0276, 8.7845, 1.7569], [8.7845, 7.0276, 1.7569], [8.7845, 8.7845, 0.0], [7.0276, 7.0276, 3.5138], [7.0276, 8.7845, 5.2707], [8.7845, 7.0276, 5.2707], [8.7845, 8.7845, 3.5138], [7.0276, 7.0276, 7.0276], [7.0276, 8.7845, 8.7845], [8.7845, 7.0276, 8.7845], [8.7845, 8.7845, 7.0276]]}}, {"cell": "grain with one Si", "site": "in place of one Co, 12 neighbours at 2.49 Å and the next at 3.52", "energy_from_the_grain_eV": 0.0, "dft_version": "0.2.0", "k_mesh": [6, 6, 6], "energy_eV": -549715.6735574349, "stress_GPa": [[0.1403, -0.0, -0.0], [-0.0, 0.1403, -0.0], [-0.0, -0.0, 0.1403]], "total_site_moment_bohr_magnetons": 207.44, "start_made_by": "relaxation in the learned potential PET-OMat", "start_angstrom": {"symbols": ["Si", "Co", "Co", "Co", "Co", "Co", "Co", "Co", "Co", "Co", "Co", "Co", "Co", "Co", "Co", "Co", "Co", "Co", "Co", "Co", "Co", "Co", "Co", "Co", "Co", "Co", "Co", "Co", "Co", "Co", "Co", "Co", "Co", "Co", "Co", "Co", "Co", "Co", "Co", "Co", "Co", "Co", "Co", "Co", "Co", "Co", "Co", "Co", "Co", "Co", "Co", "Co", "Co", "Co", "Co", "Co", "Co", "Co", "Co", "Co", "Co", "Co", "Co", "Co", "Co", "Co", "Co", "Co", "Co", "Co", "Co", "Co", "Co", "Co", "Co", "Co", "Co", "Co", "Co", "Co", "Co", "Co", "Co", "Co", "Co", "Co", "Co", "Co", "Co", "Co", "Co", "Co", "Co", "Co", "Co", "Co", "Co", "Co", "Co", "Co", "Co", "Co", "Co", "Co", "Co", "Co", "Co", "Co"], "cell": [[10.5414, 0.0, 0.0], [0.0, 10.5414, 0.0], [0.0, 0.0, 10.5414]], "positions": [[0.001141, 0.002503, 0.005775], [0.001141, 1.768738, 1.77201], [1.767377, 0.002503, 1.77201], [1.767377, 1.768738, 0.005775], [0.001141, 0.002503, 3.524764], [0.001141, 1.759156, 5.276475], [1.757795, 0.002503, 5.276475], [1.759559, 1.760921, 3.519978], [0.001141, 0.002503, 7.028186], [0.001141, 1.768738, 8.78094], [1.767377, 0.002503, 8.78094], [1.759559, 1.760921, 7.032972], [0.001141, 3.521492, 0.005775], [0.001141, 5.273203, 1.762428], [1.759559, 3.516706, 1.764193], [1.757795, 5.273203, 0.005775], [0.001141, 3.508399, 3.511671], [0.001141, 5.273203, 5.276475], [1.756011, 3.516992, 5.276475], [1.756011, 5.273203, 3.520263], [0.001141, 3.508399, 7.041279], [0.001141, 5.273203, 8.790522], [1.759559, 3.516706, 8.788757], [1.756011, 5.273203, 7.032686], [0.001141, 7.024914, 0.005775], [0.001141, 8.777668, 1.77201], [1.759559, 7.0297, 1.764193], [1.767377, 8.777668, 0.005775], [0.001141, 7.038007, 3.511671], [0.001141, 8.78725, 5.276475], [1.756011, 7.029415, 5.276475], [1.759559, 8.785486, 3.519978], [0.001141, 7.038007, 7.041279], [0.001141, 8.777668, 8.78094], [1.759559, 7.0297, 8.788757], [1.759559, 8.785486, 7.032972], [3.520131, 0.002503, 0.005775], [3.515345, 1.760921, 1.764193], [5.271841, 0.002503, 1.762428], [5.271841, 1.759156, 0.005775], [3.507037, 0.002503, 3.511671], [3.51563, 1.757373, 5.276475], [5.271841, 0.002503, 5.276475], [5.271841, 1.757373, 3.520263], [3.507037, 0.002503, 7.041279], [3.515345, 1.760921, 8.788757], [5.271841, 0.002503, 8.790522], [5.271841, 1.757373, 7.032686], [3.507037, 3.508399, 0.005775], [3.51563, 5.273203, 1.760644], [5.271841, 3.516992, 1.760644], [5.271841, 5.273203, 0.005775], [3.515945, 3.517306, 3.520578], [3.514665, 5.273203, 5.276475], [5.271841, 3.516027, 5.276475], [5.271841, 5.273203, 3.519299], [3.515945, 3.517306, 7.032372], [3.51563, 5.273203, 8.792306], [5.271841, 3.516992, 8.792306], [5.271841, 5.273203, 7.033651], [3.507037, 7.038007, 0.005775], [3.515345, 8.785486, 1.764193], [5.271841, 7.029415, 1.760644], [5.271841, 8.78725, 0.005775], [3.515945, 7.0291, 3.520578], [3.51563, 8.789034, 5.276475], [5.271841, 7.03038, 5.276475], [5.271841, 8.789034, 3.520263], [3.515945, 7.0291, 7.032372], [3.515345, 8.785486, 8.788757], [5.271841, 7.029415, 8.792306], [5.271841, 8.789034, 7.032686], [7.023552, 0.002503, 0.005775], [7.028338, 1.760921, 1.764193], [8.776306, 0.002503, 1.77201], [8.776306, 1.768738, 0.005775], [7.036645, 0.002503, 3.511671], [7.028053, 1.757373, 5.276475], [8.785888, 0.002503, 5.276475], [8.784124, 1.760921, 3.519978], [7.036645, 0.002503, 7.041279], [7.028338, 1.760921, 8.788757], [8.776306, 0.002503, 8.78094], [8.784124, 1.760921, 7.032972], [7.036645, 3.508399, 0.005775], [7.028053, 5.273203, 1.760644], [8.784124, 3.516706, 1.764193], [8.785888, 5.273203, 0.005775], [7.027738, 3.517306, 3.520578], [7.029018, 5.273203, 5.276475], [8.787672, 3.516992, 5.276475], [8.787672, 5.273203, 3.520263], [7.027738, 3.517306, 7.032372], [7.028053, 5.273203, 8.792306], [8.784124, 3.516706, 8.788757], [8.787672, 5.273203, 7.032686], [7.036645, 7.038007, 0.005775], [7.028338, 8.785486, 1.764193], [8.784124, 7.0297, 1.764193], [8.776306, 8.777668, 0.005775], [7.027738, 7.0291, 3.520578], [7.028053, 8.789034, 5.276475], [8.787672, 7.029415, 5.276475], [8.784124, 8.785486, 3.519978], [7.027738, 7.0291, 7.032372], [7.028338, 8.785486, 8.788757], [8.784124, 7.0297, 8.788757], [8.784124, 8.785486, 7.032972]]}, "relaxed_by_dft_angstrom": {"symbols": ["Si", "Co", "Co", "Co", "Co", "Co", "Co", "Co", "Co", "Co", "Co", "Co", "Co", "Co", "Co", "Co", "Co", "Co", "Co", "Co", "Co", "Co", "Co", "Co", "Co", "Co", "Co", "Co", "Co", "Co", "Co", "Co", "Co", "Co", "Co", "Co", "Co", "Co", "Co", "Co", "Co", "Co", "Co", "Co", "Co", "Co", "Co", "Co", "Co", "Co", "Co", "Co", "Co", "Co", "Co", "Co", "Co", "Co", "Co", "Co", "Co", "Co", "Co", "Co", "Co", "Co", "Co", "Co", "Co", "Co", "Co", "Co", "Co", "Co", "Co", "Co", "Co", "Co", "Co", "Co", "Co", "Co", "Co", "Co", "Co", "Co", "Co", "Co", "Co", "Co", "Co", "Co", "Co", "Co", "Co", "Co", "Co", "Co", "Co", "Co", "Co", "Co", "Co", "Co", "Co", "Co", "Co", "Co"], "cell": [[10.5414, 0.0, 0.0], [0.0, 10.5414, 0.0], [0.0, 0.0, 10.5414]], "positions": [[0.001141, 0.002503, 0.005775], [0.001141, 1.764928, 1.7682], [1.763566, 0.002503, 1.7682], [1.763566, 1.764928, 0.005775], [0.001141, 0.002503, 3.52578], [0.001141, 1.759748, 5.276475], [1.758386, 0.002503, 5.276475], [1.76029, 1.761652, 3.519915], [0.001141, 0.002503, 7.02717], [0.001141, 1.764928, 8.78475], [1.763566, 0.002503, 8.78475], [1.76029, 1.761652, 7.033035], [0.001141, 3.522508, 0.005775], [0.001141, 5.273203, 1.76302], [1.76029, 3.516643, 1.764924], [1.758386, 5.273203, 0.005775], [0.001141, 3.510542, 3.513814], [0.001141, 5.273203, 5.276475], [1.757009, 3.517481, 5.276475], [1.757009, 5.273203, 3.520753], [0.001141, 3.510542, 7.039136], [0.001141, 5.273203, 8.78993], [1.76029, 3.516643, 8.788026], [1.757009, 5.273203, 7.032197], [0.001141, 7.023898, 0.005775], [0.001141, 8.781479, 1.7682], [1.76029, 7.029764, 1.764924], [1.763566, 8.781479, 0.005775], [0.001141, 7.035864, 3.513814], [0.001141, 8.786658, 5.276475], [1.757009, 7.028925, 5.276475], [1.76029, 8.784754, 3.519915], [0.001141, 7.035864, 7.039136], [0.001141, 8.781479, 8.78475], [1.76029, 7.029764, 8.788026], [1.76029, 8.784754, 7.033035], [3.521146, 0.002503, 0.005775], [3.515281, 1.761652, 1.764924], [5.271841, 0.002503, 1.76302], [5.271841, 1.759748, 0.005775], [3.50918, 0.002503, 3.513814], [3.516119, 1.758371, 5.276475], [5.271841, 0.002503, 5.276475], [5.271841, 1.758371, 3.520753], [3.50918, 0.002503, 7.039136], [3.515281, 1.761652, 8.788026], [5.271841, 0.002503, 8.78993], [5.271841, 1.758371, 7.032197], [3.50918, 3.510542, 0.005775], [3.516119, 5.273203, 1.761643], [5.271841, 3.517481, 1.761643], [5.271841, 5.273203, 0.005775], [3.51521, 3.516572, 3.519844], [3.514676, 5.273203, 5.276475], [5.271841, 3.516038, 5.276475], [5.271841, 5.273203, 3.51931], [3.51521, 3.516572, 7.033106], [3.516119, 5.273203, 8.791307], [5.271841, 3.517481, 8.791307], [5.271841, 5.273203, 7.03364], [3.50918, 7.035864, 0.005775], [3.515281, 8.784754, 1.764924], [5.271841, 7.028925, 1.761643], [5.271841, 8.786658, 0.005775], [3.51521, 7.029834, 3.519844], [3.516119, 8.788036, 5.276475], [5.271841, 7.030368, 5.276475], [5.271841, 8.788036, 3.520753], [3.51521, 7.029834, 7.033106], [3.515281, 8.784754, 8.788026], [5.271841, 7.028925, 8.791307], [5.271841, 8.788036, 7.032197], [7.022537, 0.002503, 0.005775], [7.028402, 1.761652, 1.764924], [8.780117, 0.002503, 1.7682], [8.780117, 1.764928, 0.005775], [7.034503, 0.002503, 3.513814], [7.027564, 1.758371, 5.276475], [8.785296, 0.002503, 5.276475], [8.783392, 1.761652, 3.519915], [7.034503, 0.002503, 7.039136], [7.028402, 1.761652, 8.788026], [8.780117, 0.002503, 8.78475], [8.783392, 1.761652, 7.033035], [7.034503, 3.510542, 0.005775], [7.027564, 5.273203, 1.761643], [8.783392, 3.516643, 1.764924], [8.785296, 5.273203, 0.005775], [7.028472, 3.516572, 3.519844], [7.029007, 5.273203, 5.276475], [8.786674, 3.517481, 5.276475], [8.786674, 5.273203, 3.520753], [7.028472, 3.516572, 7.033106], [7.027564, 5.273203, 8.791307], [8.783392, 3.516643, 8.788026], [8.786674, 5.273203, 7.032197], [7.034503, 7.035864, 0.005775], [7.028402, 8.784754, 1.764924], [8.783392, 7.029764, 1.764924], [8.780117, 8.781479, 0.005775], [7.028472, 7.029834, 3.519844], [7.027564, 8.788036, 5.276475], [8.786674, 7.028925, 5.276475], [8.783392, 8.784754, 3.519915], [7.028472, 7.029834, 7.033106], [7.028402, 8.784754, 8.788026], [8.783392, 7.029764, 8.788026], [8.783392, 8.784754, 7.033035]]}}, {"cell": "clean Σ5(210) tilt boundary", "dft_version": "0.2.0", "k_mesh": [5, 4, 2], "energy_eV": -451566.4246210194, "stress_GPa": [[1.6314, -0.0106, 0.0351], [-0.0106, 3.216, 0.0229], [0.0351, 0.0229, 0.1059]], "total_site_moment_bohr_magnetons": 171.86, "start_made_by": "relaxation in the learned potential PET-OMat", "start_angstrom": {"symbols": ["Co", "Co", "Co", "Co", "Co", "Co", "Co", "Co", "Co", "Co", "Co", "Co", "Co", "Co", "Co", "Co", "Co", "Co", "Co", "Co", "Co", "Co", "Co", "Co", "Co", "Co", "Co", "Co", "Co", "Co", "Co", "Co", "Co", "Co", "Co", "Co", "Co", "Co", "Co", "Co", "Co", "Co", "Co", "Co", "Co", "Co", "Co", "Co", "Co", "Co", "Co", "Co", "Co", "Co", "Co", "Co", "Co", "Co", "Co", "Co", "Co", "Co", "Co", "Co", "Co", "Co", "Co", "Co", "Co", "Co", "Co", "Co", "Co", "Co", "Co", "Co", "Co", "Co", "Co", "Co", "Co", "Co", "Co", "Co", "Co", "Co", "Co", "Co"], "cell": [[7.0276, 0.0, 0.0], [0.0, 7.857096, -0.0], [-1.7569, -0.78571, 17.805987]], "positions": [[1.753147, 3.133728, 14.070207], [3.510207, 4.693011, 14.590036], [1.753363, 6.259583, 15.442981], [1.753302, 3.944539, 16.295298], [3.510115, 5.486709, 17.005949], [5.267083, -0.78548, 17.817278], [1.753352, 1.585137, 0.82262], [3.510165, 3.127307, 1.533271], [3.510104, 0.812263, 2.385587], [1.75326, 2.378835, 3.238532], [3.510319, 3.938118, 3.758361], [1.752694, 5.520577, 12.975297], [1.753119, 3.137698, 11.877654], [3.509909, 4.696283, 11.354159], [3.509965, 2.325697, 10.513047], [1.753144, 3.947771, 9.649158], [1.753283, 1.571649, 8.914284], [3.510322, 3.124075, 8.17941], [1.753502, 4.74615, 7.315522], [1.753558, 2.375563, 6.474409], [3.510348, 3.934149, 5.950914], [3.510773, 1.551269, 4.853271], [3.510047, 7.062276, 14.070207], [5.267107, 0.764463, 14.590036], [3.510263, 2.331036, 15.442981], [3.510202, 0.015991, 16.295298], [5.267015, 1.558161, 17.005949], [-0.003617, 3.143068, 17.817278], [3.510252, 5.513685, 0.82262], [5.267065, 7.055855, 1.533271], [5.267004, 4.740811, 2.385587], [3.51016, 6.307383, 3.238532], [5.267219, 0.00957, 3.758361], [3.509594, 1.59203, 12.975297], [3.510019, 7.066245, 11.877654], [5.266809, 0.767735, 11.354159], [5.266865, 6.254244, 10.513047], [3.510044, 0.019223, 9.649158], [3.510183, 5.500197, 8.914284], [5.267222, 7.052623, 8.17941], [3.510402, 0.817602, 7.315522], [3.510458, 6.304111, 6.474409], [5.267248, 0.005601, 5.950914], [5.267673, 5.479817, 4.853271], [5.266947, 3.133728, 14.070207], [-0.003593, 4.693011, 14.590036], [5.267163, 6.259583, 15.442981], [5.267102, 3.944539, 16.295298], [-0.003685, 5.486709, 17.005949], [1.753283, -0.78548, 17.817278], [5.267152, 1.585137, 0.82262], [-0.003635, 3.127307, 1.533271], [-0.003696, 0.812263, 2.385587], [5.26706, 2.378835, 3.238532], [-0.003481, 3.938118, 3.758361], [5.266494, 5.520577, 12.975297], [5.266919, 3.137698, 11.877654], [-0.003891, 4.696283, 11.354159], [-0.003835, 2.325697, 10.513047], [5.266944, 3.947771, 9.649158], [5.267083, 1.571649, 8.914284], [-0.003478, 3.124075, 8.17941], [5.267302, 4.74615, 7.315522], [5.267358, 2.375563, 6.474409], [-0.003452, 3.934149, 5.950914], [-0.003027, 1.551269, 4.853271], [-0.003753, 7.062276, 14.070207], [1.753307, 0.764463, 14.590036], [-0.003537, 2.331036, 15.442981], [-0.003598, 0.015991, 16.295298], [1.753215, 1.558161, 17.005949], [3.510183, 3.143068, 17.817278], [-0.003548, 5.513685, 0.82262], [1.753265, 7.055855, 1.533271], [1.753204, 4.740811, 2.385587], [-0.00364, 6.307383, 3.238532], [1.753419, 0.00957, 3.758361], [-0.004206, 1.59203, 12.975297], [-0.003781, 7.066245, 11.877654], [1.753009, 0.767735, 11.354159], [1.753065, 6.254244, 10.513047], [-0.003756, 0.019223, 9.649158], [-0.003617, 5.500197, 8.914284], [1.753422, 7.052623, 8.17941], [-0.003398, 0.817602, 7.315522], [-0.003342, 6.304111, 6.474409], [1.753448, 0.005601, 5.950914], [1.753873, 5.479817, 4.853271]]}, "relaxed_by_dft_angstrom": {"symbols": ["Co", "Co", "Co", "Co", "Co", "Co", "Co", "Co", "Co", "Co", "Co", "Co", "Co", "Co", "Co", "Co", "Co", "Co", "Co", "Co", "Co", "Co", "Co", "Co", "Co", "Co", "Co", "Co", "Co", "Co", "Co", "Co", "Co", "Co", "Co", "Co", "Co", "Co", "Co", "Co", "Co", "Co", "Co", "Co", "Co", "Co", "Co", "Co", "Co", "Co", "Co", "Co", "Co", "Co", "Co", "Co", "Co", "Co", "Co", "Co", "Co", "Co", "Co", "Co", "Co", "Co", "Co", "Co", "Co", "Co", "Co", "Co", "Co", "Co", "Co", "Co", "Co", "Co", "Co", "Co", "Co", "Co", "Co", "Co", "Co", "Co", "Co", "Co"], "cell": [[7.0276, 0.0, 0.0], [0.0, 7.857096, 0.0], [-1.7569, -0.78571, 17.805987]], "positions": [[1.753403, 3.126752, 14.063715], [3.510309, 4.68473, 14.605615], [1.753304, 6.254845, 15.459917], [1.75337, 3.94184, 16.287407], [3.510266, 5.491234, 17.007361], [5.267083, -0.78548, 17.817278], [1.753201, 1.580612, 0.821207], [3.510097, 3.130007, 1.541161], [3.510163, 0.817001, 2.368651], [1.753158, 2.387116, 3.222953], [3.510063, 3.945094, 3.764853], [1.753025, 5.52484, 12.976732], [1.752983, 3.131037, 11.879602], [3.509924, 4.687573, 11.351225], [3.509956, 2.321942, 10.498071], [1.753191, 3.946679, 9.653115], [1.753283, 1.571649, 8.914284], [3.510276, 3.125167, 8.175454], [1.753511, 4.749904, 7.330497], [1.753543, 2.384273, 6.477343], [3.510484, 3.940809, 5.948966], [3.510442, 1.547006, 4.851836], [3.510303, 7.0553, 14.063715], [5.267209, 0.756182, 14.605615], [3.510204, 2.326297, 15.459917], [3.51027, 0.013292, 16.287407], [5.267166, 1.562686, 17.007361], [-0.003617, 3.143068, 17.817278], [3.510101, 5.50916, 0.821207], [5.266997, 7.058555, 1.541161], [5.267063, 4.745549, 2.368651], [3.510058, 6.315664, 3.222953], [5.266963, 0.016546, 3.764853], [3.509925, 1.596292, 12.976732], [3.509883, 7.059585, 11.879602], [5.266824, 0.759025, 11.351225], [5.266856, 6.25049, 10.498071], [3.510091, 0.018131, 9.653115], [3.510183, 5.500197, 8.914284], [5.267176, 7.053715, 8.175454], [3.510411, 0.821356, 7.330497], [3.510443, 6.312821, 6.477343], [5.267384, 0.012261, 5.948966], [5.267342, 5.475554, 4.851836], [5.267203, 3.126752, 14.063715], [-0.003491, 4.68473, 14.605615], [5.267104, 6.254845, 15.459917], [5.26717, 3.94184, 16.287407], [-0.003534, 5.491234, 17.007361], [1.753283, -0.78548, 17.817278], [5.267001, 1.580612, 0.821207], [-0.003703, 3.130007, 1.541161], [-0.003637, 0.817001, 2.368651], [5.266958, 2.387116, 3.222953], [-0.003737, 3.945094, 3.764853], [5.266825, 5.52484, 12.976732], [5.266783, 3.131037, 11.879602], [-0.003876, 4.687573, 11.351225], [-0.003844, 2.321942, 10.498071], [5.266991, 3.946679, 9.653115], [5.267083, 1.571649, 8.914284], [-0.003524, 3.125167, 8.175454], [5.267311, 4.749904, 7.330497], [5.267343, 2.384273, 6.477343], [-0.003316, 3.940809, 5.948966], [-0.003358, 1.547006, 4.851836], [-0.003497, 7.0553, 14.063715], [1.753409, 0.756182, 14.605615], [-0.003596, 2.326297, 15.459917], [-0.00353, 0.013292, 16.287407], [1.753366, 1.562686, 17.007361], [3.510183, 3.143068, 17.817278], [-0.003699, 5.50916, 0.821207], [1.753197, 7.058555, 1.541161], [1.753263, 4.745549, 2.368651], [-0.003742, 6.315664, 3.222953], [1.753163, 0.016546, 3.764853], [-0.003875, 1.596292, 12.976732], [-0.003917, 7.059585, 11.879602], [1.753024, 0.759025, 11.351225], [1.753056, 6.25049, 10.498071], [-0.003709, 0.018131, 9.653115], [-0.003617, 5.500197, 8.914284], [1.753376, 7.053715, 8.175454], [-0.003389, 0.821356, 7.330497], [-0.003357, 6.312821, 6.477343], [1.753584, 0.012261, 5.948966], [1.753542, 5.475554, 4.851836]]}}, {"cell": "Σ5(210) tilt boundary with one Si", "site": "interstitial, 11 neighbours at 2.20–2.85 Å and the next at 3.49", "energy_from_the_grain_eV": -0.476, "dft_version": "0.2.0", "k_mesh": [5, 4, 2], "energy_eV": -452206.42561459617, "stress_GPa": [[-0.3251, -0.0119, 0.002], [-0.0119, 1.3292, -0.0049], [0.002, -0.0049, -2.0951]], "total_site_moment_bohr_magnetons": 170.11, "start_made_by": "relaxation in the learned potential PET-OMat", "start_angstrom": {"symbols": ["Co", "Co", "Co", "Co", "Co", "Co", "Co", "Co", "Co", "Co", "Co", "Co", "Co", "Co", "Co", "Co", "Co", "Co", "Co", "Co", "Co", "Co", "Co", "Co", "Co", "Co", "Co", "Co", "Co", "Co", "Co", "Co", "Co", "Co", "Co", "Co", "Co", "Co", "Co", "Co", "Co", "Co", "Co", "Co", "Co", "Co", "Co", "Co", "Co", "Co", "Co", "Co", "Co", "Co", "Co", "Co", "Co", "Co", "Co", "Co", "Co", "Co", "Co", "Co", "Co", "Co", "Co", "Co", "Co", "Co", "Co", "Co", "Co", "Co", "Co", "Co", "Co", "Co", "Co", "Co", "Co", "Co", "Co", "Co", "Co", "Co", "Co", "Co", "Si"], "cell": [[7.0276, 0.0, 0.0], [0.0, 7.857096, 0.0], [-1.7569, -0.78571, 17.805987]], "positions": [[1.750042, 3.096296, 14.064899], [3.507949, 4.648271, 14.59652], [1.75381, 6.219189, 15.445068], [1.748416, 3.917156, 16.27896], [3.509401, 5.465311, 16.994072], [5.263461, -0.812322, 17.782644], [1.752335, 1.530211, 0.70099], [3.525805, 3.11895, 1.498109], [3.526338, 0.788314, 2.320817], [1.753627, 2.29099, 2.916664], [3.615361, 3.970144, 3.725843], [1.75514, 5.493804, 12.979773], [1.753644, 3.101943, 11.889373], [3.50622, 4.658138, 11.369782], [3.519943, 2.290318, 10.549483], [1.753117, 3.923911, 9.666907], [1.753396, 1.51618, 9.059324], [3.529643, 3.115165, 8.233356], [1.752749, 4.734729, 7.315837], [1.754001, 2.286483, 6.80893], [3.618382, 3.968525, 6.004138], [3.495542, 1.561764, 4.859818], [3.511389, 7.016096, 14.064737], [5.268014, 0.718417, 14.585137], [3.50548, 2.292704, 15.44254], [3.508997, -0.015952, 16.263388], [5.26145, 1.536991, 16.969877], [-0.003073, 3.119901, 17.814229], [3.492092, 5.49879, 0.803062], [5.266858, 7.050031, 1.514079], [5.266475, 4.760024, 2.285416], [3.518933, 6.328509, 3.197463], [5.267082, 0.021255, 3.763411], [3.518274, 1.571567, 12.994385], [3.51932, 7.016002, 11.89628], [5.266334, 0.726515, 11.40031], [5.265296, 6.220296, 10.512723], [3.516625, -0.007398, 9.698912], [3.493129, 5.489751, 8.942118], [5.267386, 7.046943, 8.210374], [3.529491, 0.792908, 7.390935], [3.51782, 6.328078, 6.513264], [5.267402, 0.017805, 5.959669], [5.268257, 5.498308, 4.859156], [5.270639, 3.094894, 14.08496], [-0.001375, 4.651005, 14.596161], [5.266518, 6.217154, 15.445066], [5.272045, 3.919457, 16.285734], [-0.002938, 5.470466, 16.993668], [1.75656, -0.812468, 17.783855], [5.267318, 1.563468, 0.774747], [-0.019476, 3.119248, 1.497962], [-0.019738, 0.788588, 2.320912], [5.266296, 2.345241, 3.161509], [-0.108215, 3.96939, 3.72488], [5.265361, 5.485304, 12.98242], [5.266959, 3.107063, 11.915815], [-0.000653, 4.658032, 11.37209], [-0.013482, 2.289975, 10.551051], [5.267622, 3.935657, 9.711941], [5.267311, 1.553239, 8.975749], [-0.022356, 3.115046, 8.233538], [5.267589, 4.768862, 7.427522], [5.266195, 2.342553, 6.551221], [-0.111461, 3.966183, 6.003646], [0.010161, 1.561966, 4.858997], [-0.004556, 7.00935, 14.052967], [1.752182, 0.72044, 14.573283], [0.00107, 2.293871, 15.459667], [-0.002359, -0.023435, 16.237406], [1.758914, 1.53564, 16.971801], [3.509484, 3.131262, 17.775395], [0.014362, 5.499705, 0.805697], [1.753345, 7.04726, 1.53347], [1.753915, 4.728788, 2.395835], [-0.012502, 6.32866, 3.197638], [1.753304, 0.023974, 3.759156], [-0.011644, 1.57002, 12.997931], [-0.012504, 7.015111, 11.888501], [1.7532, 0.711253, 11.448855], [1.754739, 6.227589, 10.519243], [-0.009737, -0.006111, 9.696018], [0.013638, 5.490175, 8.943836], [1.75362, 7.042821, 8.195409], [-0.022606, 0.79389, 7.388998], [-0.011469, 6.32725, 6.514082], [1.753455, 0.02157, 5.969146], [1.753794, 5.602237, 4.85686], [1.753251, 3.290817, 4.869299]]}, "relaxed_by_dft_angstrom": {"symbols": ["Co", "Co", "Co", "Co", "Co", "Co", "Co", "Co", "Co", "Co", "Co", "Co", "Co", "Co", "Co", "Co", "Co", "Co", "Co", "Co", "Co", "Co", "Co", "Co", "Co", "Co", "Co", "Co", "Co", "Co", "Co", "Co", "Co", "Co", "Co", "Co", "Co", "Co", "Co", "Co", "Co", "Co", "Co", "Co", "Co", "Co", "Co", "Co", "Co", "Co", "Co", "Co", "Co", "Co", "Co", "Co", "Co", "Co", "Co", "Co", "Co", "Co", "Co", "Co", "Co", "Co", "Co", "Co", "Co", "Co", "Co", "Co", "Co", "Co", "Co", "Co", "Co", "Co", "Co", "Co", "Co", "Co", "Co", "Co", "Co", "Co", "Co", "Co", "Si"], "cell": [[7.0276, 0.0, 0.0], [0.0, 7.857096, 0.0], [-1.7569, -0.78571, 17.805987]], "positions": [[1.749645, 3.093873, 14.067635], [3.509274, 4.647611, 14.589416], [1.753674, 6.217861, 15.444117], [1.751626, 3.915204, 16.282639], [3.510258, 5.46383, 16.996784], [5.263364, -0.812514, 17.785976], [1.753364, 1.541646, 0.718967], [3.531067, 3.116285, 1.502851], [3.523417, 0.795651, 2.329891], [1.752955, 2.305606, 2.934556], [3.606037, 3.97134, 3.716905], [1.753801, 5.488212, 12.978086], [1.754841, 3.100401, 11.889194], [3.507806, 4.655883, 11.359244], [3.516924, 2.286872, 10.550573], [1.752434, 3.919084, 9.663297], [1.752931, 1.517366, 9.050648], [3.53569, 3.106956, 8.231347], [1.753235, 4.734911, 7.308844], [1.753843, 2.29016, 6.814071], [3.616674, 3.962916, 6.012123], [3.465108, 1.548317, 4.8599], [3.509762, 7.017769, 14.066034], [5.271224, 0.714747, 14.584396], [3.508516, 2.290238, 15.439132], [3.509804, -0.015513, 16.268027], [5.262851, 1.533099, 16.972868], [-0.002866, 3.121695, 17.808582], [3.498142, 5.499578, 0.799984], [5.26692, 7.056043, 1.516435], [5.266952, 4.760848, 2.304352], [3.521189, 6.326826, 3.207975], [5.267036, 0.03431, 3.764728], [3.51449, 1.569053, 12.996021], [3.515263, 7.017063, 11.897511], [5.265629, 0.719915, 11.40283], [5.266243, 6.218982, 10.514954], [3.517385, -0.01518, 9.695255], [3.497399, 5.4856, 8.944128], [5.267155, 7.048835, 8.210154], [3.527439, 0.793787, 7.385776], [3.521304, 6.322045, 6.499309], [5.266657, 0.026967, 5.958841], [5.267147, 5.50994, 4.850678], [5.271154, 3.095616, 14.080997], [-0.00219, 4.648446, 14.593944], [5.267082, 6.216887, 15.443398], [5.269264, 3.916419, 16.288381], [-0.003304, 5.467957, 16.992898], [1.75724, -0.812411, 17.786417], [5.267259, 1.564169, 0.780859], [-0.02427, 3.116418, 1.502224], [-0.016655, 0.79524, 2.329544], [5.267376, 2.347777, 3.185355], [-0.099297, 3.971682, 3.716396], [5.266252, 5.485215, 12.982895], [5.264581, 3.100689, 11.908351], [-0.002225, 4.654508, 11.361993], [-0.011006, 2.286489, 10.55337], [5.267422, 3.930645, 9.705388], [5.267073, 1.548498, 8.976182], [-0.029173, 3.106277, 8.231094], [5.267282, 4.773763, 7.410569], [5.266921, 2.336549, 6.536227], [-0.110079, 3.962884, 6.012093], [0.041723, 1.548406, 4.859841], [-0.002804, 7.010739, 14.055738], [1.749339, 0.716994, 14.580006], [-0.001667, 2.293136, 15.454855], [-0.003147, -0.023791, 16.248995], [1.757861, 1.532589, 16.974003], [3.509921, 3.125869, 17.776601], [0.008765, 5.50092, 0.802605], [1.753597, 7.048214, 1.525255], [1.753638, 4.737221, 2.396687], [-0.014687, 6.326974, 3.208653], [1.753478, 0.018043, 3.750256], [-0.00824, 1.571228, 12.995359], [-0.009178, 7.018564, 11.891101], [1.754275, 0.712101, 11.428897], [1.753575, 6.222676, 10.519585], [-0.011152, -0.013684, 9.692754], [0.008867, 5.485853, 8.944951], [1.753265, 7.042276, 8.197411], [-0.021001, 0.794231, 7.383812], [-0.01434, 6.322359, 6.498406], [1.753625, 0.012408, 5.971022], [1.753848, 5.652936, 4.856106], [1.753256, 3.329376, 4.880205]]}}, {"cell": "Σ5(210) tilt boundary with one Si", "site": "in place of one Co, 0.1 Å from site 1, with like sites only 2.18 Å apart, 10 neighbours at 2.21–2.74 Å and the next at 3.27", "energy_from_the_grain_eV": -0.325, "dft_version": "0.2.0", "k_mesh": [5, 4, 2], "energy_eV": -447074.7815440273, "stress_GPa": [[1.5737, -0.0074, 0.0091], [-0.0074, 3.2272, 0.1815], [0.0091, 0.1815, 0.1217]], "total_site_moment_bohr_magnetons": 168.7, "start_made_by": "relaxation in the learned potential PET-OMat", "start_angstrom": {"symbols": ["Co", "Co", "Co", "Co", "Co", "Co", "Co", "Co", "Co", "Co", "Co", "Co", "Co", "Co", "Co", "Co", "Co", "Co", "Co", "Co", "Co", "Co", "Si", "Co", "Co", "Co", "Co", "Co", "Co", "Co", "Co", "Co", "Co", "Co", "Co", "Co", "Co", "Co", "Co", "Co", "Co", "Co", "Co", "Co", "Co", "Co", "Co", "Co", "Co", "Co", "Co", "Co", "Co", "Co", "Co", "Co", "Co", "Co", "Co", "Co", "Co", "Co", "Co", "Co", "Co", "Co", "Co", "Co", "Co", "Co", "Co", "Co", "Co", "Co", "Co", "Co", "Co", "Co", "Co", "Co", "Co", "Co", "Co", "Co", "Co", "Co", "Co", "Co"], "cell": [[7.0276, 0.0, 0.0], [0.0, 7.857096, 0.0], [-1.7569, -0.78571, 17.805987]], "positions": [[1.753259, 3.094514, 14.070025], [3.510539, 4.606468, 14.647914], [1.727811, 6.2055, 15.49286], [1.744837, 3.899061, 16.289756], [3.509944, 5.449731, 17.017009], [5.268609, -0.820806, 17.823808], [1.753508, 1.546275, 0.824776], [3.512701, 3.095604, 1.539137], [3.513037, 0.786752, 2.375931], [1.753505, 2.360556, 3.21383], [3.508001, 3.919079, 3.770545], [1.788657, 5.559706, 12.980691], [1.764846, 3.189742, 11.8915], [3.509405, 4.750999, 11.32829], [3.509761, 2.376323, 10.500723], [1.750116, 4.000897, 9.660583], [1.754612, 1.622501, 8.917927], [3.510906, 3.173721, 8.181395], [1.751664, 4.794079, 7.339357], [1.754396, 2.422559, 6.478349], [3.50996, 3.979759, 5.955629], [3.507858, 1.549394, 4.857107], [3.51003, 6.954717, 14.138513], [5.262554, 0.715129, 14.567975], [3.510169, 2.287323, 15.465689], [3.510184, -0.024485, 16.295769], [5.268918, 1.520376, 16.999503], [-0.003642, 3.103508, 17.818321], [3.513328, 5.472629, 0.826019], [5.266152, 7.028138, 1.547411], [5.266449, 4.712917, 2.372009], [3.509681, 6.289016, 3.221566], [5.268488, -0.009087, 3.775731], [3.510545, 1.609943, 12.973451], [3.509914, 7.144333, 11.947326], [5.269592, 0.81973, 11.343399], [5.255442, 6.309334, 10.521921], [3.510017, 0.057208, 9.680964], [3.510182, 5.550548, 8.915817], [5.265643, 7.098903, 8.18703], [3.510024, 0.862625, 7.342855], [3.510233, 6.352647, 6.472055], [5.269835, 0.048504, 5.960745], [5.271523, 5.47955, 4.855173], [5.267385, 3.093861, 14.069742], [-0.004344, 4.64851, 14.569816], [5.29261, 6.205276, 15.494065], [5.275734, 3.898551, 16.289539], [-0.003696, 5.454025, 17.002402], [1.751507, -0.82067, 17.823207], [5.266527, 1.54199, 0.809994], [-0.006465, 3.095545, 1.538759], [-0.006246, 0.787388, 2.374755], [5.266407, 2.362096, 3.225568], [-0.001073, 3.919346, 3.768612], [5.231051, 5.558875, 12.980493], [5.255276, 3.189535, 11.89129], [-0.004485, 4.744974, 11.404127], [-0.003941, 2.386197, 10.509558], [5.270215, 4.001376, 9.660974], [5.26586, 1.622396, 8.917236], [-0.003894, 3.172407, 8.181096], [5.268892, 4.793752, 7.339034], [5.265559, 2.422858, 6.473393], [-0.00252, 3.976291, 5.95421], [-0.000347, 1.552987, 4.855301], [-0.003813, 7.020268, 14.073462], [1.756517, 0.715521, 14.568426], [-0.003472, 2.256055, 15.441396], [-0.003977, -0.024947, 16.288466], [1.7515, 1.520286, 16.999372], [3.509929, 3.105177, 17.815157], [-0.006871, 5.472452, 0.825551], [1.753903, 7.024226, 1.54301], [1.754063, 4.712502, 2.367882], [-0.003427, 6.288997, 3.214531], [1.752349, -0.007539, 3.771458], [-0.003598, 1.617376, 12.967413], [-0.004, 7.116167, 11.891535], [1.749517, 0.81956, 11.343818], [1.763951, 6.309433, 10.521479], [-0.003692, 0.071643, 9.661429], [-0.003475, 5.551017, 8.935342], [1.755108, 7.099464, 8.186143], [-0.003108, 0.865846, 7.34039], [-0.004046, 6.349314, 6.488951], [1.751462, 0.047219, 5.958435], [1.749792, 5.481913, 4.855024]]}, "relaxed_by_dft_angstrom": {"symbols": ["Co", "Co", "Co", "Co", "Co", "Co", "Co", "Co", "Co", "Co", "Co", "Co", "Co", "Co", "Co", "Co", "Co", "Co", "Co", "Co", "Co", "Co", "Si", "Co", "Co", "Co", "Co", "Co", "Co", "Co", "Co", "Co", "Co", "Co", "Co", "Co", "Co", "Co", "Co", "Co", "Co", "Co", "Co", "Co", "Co", "Co", "Co", "Co", "Co", "Co", "Co", "Co", "Co", "Co", "Co", "Co", "Co", "Co", "Co", "Co", "Co", "Co", "Co", "Co", "Co", "Co", "Co", "Co", "Co", "Co", "Co", "Co", "Co", "Co", "Co", "Co", "Co", "Co", "Co", "Co", "Co", "Co", "Co", "Co", "Co", "Co", "Co", "Co"], "cell": [[7.0276, 0.0, 0.0], [0.0, 7.857096, 0.0], [-1.7569, -0.78571, 17.805987]], "positions": [[1.760287, 3.105217, 14.065877], [3.510545, 4.621723, 14.659698], [1.732851, 6.218782, 15.49479], [1.745342, 3.904582, 16.295914], [3.510277, 5.451261, 17.027254], [5.269701, -0.813349, 17.829666], [1.753213, 1.550597, 0.829968], [3.50992, 3.098532, 1.542197], [3.511206, 0.789631, 2.382146], [1.752992, 2.359812, 3.222336], [3.509376, 3.91484, 3.771305], [1.787372, 5.553794, 12.981384], [1.761865, 3.181256, 11.886734], [3.509773, 4.741886, 11.327197], [3.510147, 2.372834, 10.505076], [1.749781, 3.994674, 9.657436], [1.754727, 1.618314, 8.913704], [3.509881, 3.168919, 8.177673], [1.75196, 4.790427, 7.337463], [1.755133, 2.421107, 6.46805], [3.511438, 3.978393, 5.95391], [3.511491, 1.54682, 4.851742], [3.510173, 6.969309, 14.133509], [5.262666, 0.734041, 14.590469], [3.509922, 2.309101, 15.479367], [3.510387, -0.014677, 16.299622], [5.27253, 1.524593, 17.007892], [-0.003531, 3.109742, 17.815961], [3.510759, 5.476875, 0.828502], [5.266796, 7.029858, 1.549133], [5.266523, 4.716999, 2.381107], [3.508497, 6.288183, 3.226046], [5.268278, -0.01324, 3.776245], [3.509883, 1.590523, 12.962802], [3.509457, 7.129252, 11.930265], [5.279908, 0.813055, 11.317055], [5.259416, 6.301212, 10.51416], [3.510049, 0.055387, 9.674666], [3.509961, 5.543311, 8.915785], [5.265929, 7.093809, 8.181957], [3.509501, 0.860152, 7.341846], [3.510483, 6.346926, 6.472539], [5.266424, 0.046911, 5.9596], [5.269502, 5.477464, 4.849683], [5.260042, 3.104817, 14.066151], [-0.003711, 4.656479, 14.59249], [5.287493, 6.218758, 15.494406], [5.274947, 3.904489, 16.295879], [-0.003753, 5.454824, 17.00941], [1.750711, -0.813583, 17.829903], [5.26702, 1.545485, 0.815861], [-0.003596, 3.098598, 1.541549], [-0.004966, 0.789902, 2.381111], [5.267221, 2.357345, 3.220142], [-0.003238, 3.915208, 3.769802], [5.232614, 5.554264, 12.981044], [5.257825, 3.181706, 11.887091], [-0.003662, 4.73873, 11.384307], [-0.004063, 2.378828, 10.504072], [5.270161, 3.994417, 9.657397], [5.265354, 1.617914, 8.913825], [-0.003369, 3.168875, 8.17661], [5.268887, 4.790854, 7.33881], [5.2657, 2.419905, 6.472219], [-0.004473, 3.974779, 5.952892], [-0.004544, 1.549499, 4.852604], [-0.003357, 7.036052, 14.07437], [1.757988, 0.734248, 14.590781], [-0.00355, 2.263852, 15.434624], [-0.003581, -0.027161, 16.301962], [1.747803, 1.524254, 17.008309], [3.509955, 3.107296, 17.823969], [-0.004469, 5.476632, 0.827748], [1.753252, 7.0295, 1.542856], [1.753335, 4.716292, 2.377583], [-0.00241, 6.287973, 3.221423], [1.751782, -0.012813, 3.773669], [-0.003593, 1.612348, 12.963942], [-0.003692, 7.105845, 11.892048], [1.739871, 0.813396, 11.316183], [1.760374, 6.30124, 10.513964], [-0.003716, 0.062826, 9.655931], [-0.003489, 5.546053, 8.928626], [1.754494, 7.093712, 8.181648], [-0.002772, 0.86117, 7.337024], [-0.003296, 6.348174, 6.476228], [1.754251, 0.046896, 5.957693], [1.751244, 5.476715, 4.85034]]}}, {"cell": "Σ5(210) tilt boundary with one Si", "site": "in place of one Co, 0.1 Å from site 2, 11 neighbours at 2.38–2.56 Å and the next at 3.42", "energy_from_the_grain_eV": -0.062, "dft_version": "0.2.0", "k_mesh": [5, 4, 2], "energy_eV": -447074.51905543805, "stress_GPa": [[1.7219, -0.0101, 0.0109], [-0.0101, 3.2483, 0.0692], [0.0109, 0.0692, -0.0098]], "total_site_moment_bohr_magnetons": 168.79, "start_made_by": "relaxation in the learned potential PET-OMat", "start_angstrom": {"symbols": ["Co", "Co", "Co", "Co", "Co", "Co", "Co", "Co", "Co", "Co", "Co", "Co", "Co", "Co", "Co", "Co", "Co", "Co", "Co", "Co", "Co", "Co", "Co", "Co", "Co", "Co", "Co", "Co", "Co", "Co", "Co", "Co", "Co", "Co", "Co", "Co", "Co", "Co", "Co", "Co", "Co", "Co", "Co", "Co", "Co", "Co", "Co", "Co", "Co", "Co", "Co", "Co", "Co", "Co", "Co", "Co", "Co", "Si", "Co", "Co", "Co", "Co", "Co", "Co", "Co", "Co", "Co", "Co", "Co", "Co", "Co", "Co", "Co", "Co", "Co", "Co", "Co", "Co", "Co", "Co", "Co", "Co", "Co", "Co", "Co", "Co", "Co", "Co"], "cell": [[7.0276, 0.0, 0.0], [0.0, 7.857096, 0.0], [-1.7569, -0.78571, 17.805987]], "positions": [[1.724754, 3.113619, 14.075431], [3.509492, 4.663274, 14.543043], [1.760737, 6.239599, 15.470362], [1.765682, 3.92681, 16.297951], [3.509683, 5.477571, 17.011142], [5.264632, -0.797377, 17.827371], [1.753068, 1.569931, 0.828849], [3.509189, 3.118505, 1.547334], [3.510183, 0.806968, 2.377854], [1.753772, 2.379635, 3.22702], [3.509031, 3.940353, 3.770381], [1.66194, 5.499583, 12.981255], [1.698963, 3.161743, 11.883256], [3.508293, 4.69516, 11.429319], [3.509936, 2.356833, 10.525675], [1.777822, 3.963144, 9.649782], [1.764568, 1.593312, 8.916971], [3.509944, 3.149351, 8.18671], [1.76093, 4.771442, 7.329659], [1.751616, 2.402569, 6.477509], [3.511071, 3.951661, 5.952248], [3.511031, 1.54977, 4.858062], [3.510924, 7.022639, 14.070601], [5.25138, 0.740491, 14.602472], [3.509947, 2.320552, 15.4592], [3.509902, 0.00405, 16.289298], [5.261303, 1.548024, 17.01433], [-0.003969, 3.130777, 17.822047], [3.510878, 5.497633, 0.830963], [5.26602, 7.04651, 1.546949], [5.267377, 4.735073, 2.377781], [3.510157, 6.309137, 3.231623], [5.268643, 0.009415, 3.773041], [3.50979, 1.651708, 12.968856], [3.509961, 7.068687, 11.902763], [5.251452, 0.781398, 11.35808], [5.246545, 6.285033, 10.501984], [3.51046, 0.030824, 9.669759], [3.510189, 5.523609, 8.916568], [5.261288, 7.076134, 8.179396], [3.511048, 0.842078, 7.336272], [3.510409, 6.333275, 6.470262], [5.272347, 0.031781, 5.956243], [5.272661, 5.481363, 4.857067], [5.295478, 3.113621, 14.075094], [-0.003565, 4.674368, 14.707755], [5.259307, 6.239447, 15.471501], [5.254455, 3.926729, 16.297051], [-0.003374, 5.481186, 17.031481], [1.755214, -0.797273, 17.826914], [5.2667, 1.567857, 0.829512], [-0.003301, 3.119587, 1.547844], [-0.003836, 0.808214, 2.377481], [5.265913, 2.380619, 3.22785], [-0.002709, 3.937537, 3.773324], [5.357094, 5.499322, 12.982345], [5.322115, 3.164099, 11.882616], [-0.003616, 4.730801, 11.229427], [-0.003414, 2.30666, 10.483473], [5.242861, 3.963326, 9.649152], [5.256341, 1.593993, 8.917326], [-0.003158, 3.1471, 8.180146], [5.260283, 4.771121, 7.32996], [5.268878, 2.402736, 6.478162], [-0.002828, 3.960387, 5.957451], [-0.003343, 1.554486, 4.859204], [-0.00409, 7.04956, 14.089234], [1.768856, 0.740091, 14.601021], [-0.003771, 2.297039, 15.475931], [-0.003658, -0.002577, 16.300953], [1.758642, 1.548244, 17.0138], [3.509957, 3.127746, 17.829913], [-0.004995, 5.49786, 0.82882], [1.753609, 7.051357, 1.554345], [1.752559, 4.736184, 2.374076], [-0.004224, 6.30789, 3.222037], [1.75173, 0.010812, 3.775361], [-0.003893, 1.550507, 12.978617], [-0.003886, 7.091139, 11.893362], [1.76745, 0.780225, 11.357338], [1.773333, 6.285137, 10.501401], [-0.003805, 0.046653, 9.659179], [-0.003372, 5.532838, 8.871412], [1.759714, 7.076039, 8.179936], [-0.003501, 0.844254, 7.34303], [-0.003652, 6.331047, 6.496451], [1.749612, 0.031766, 5.958039], [1.748706, 5.482069, 4.85614]]}, "relaxed_by_dft_angstrom": {"symbols": ["Co", "Co", "Co", "Co", "Co", "Co", "Co", "Co", "Co", "Co", "Co", "Co", "Co", "Co", "Co", "Co", "Co", "Co", "Co", "Co", "Co", "Co", "Co", "Co", "Co", "Co", "Co", "Co", "Co", "Co", "Co", "Co", "Co", "Co", "Co", "Co", "Co", "Co", "Co", "Co", "Co", "Co", "Co", "Co", "Co", "Co", "Co", "Co", "Co", "Co", "Co", "Co", "Co", "Co", "Co", "Co", "Co", "Si", "Co", "Co", "Co", "Co", "Co", "Co", "Co", "Co", "Co", "Co", "Co", "Co", "Co", "Co", "Co", "Co", "Co", "Co", "Co", "Co", "Co", "Co", "Co", "Co", "Co", "Co", "Co", "Co", "Co", "Co"], "cell": [[7.0276, 0.0, 0.0], [0.0, 7.857096, 0.0], [-1.7569, -0.78571, 17.805987]], "positions": [[1.737898, 3.122271, 14.070138], [3.510215, 4.673625, 14.583317], [1.756289, 6.245649, 15.468954], [1.760985, 3.929217, 16.298461], [3.51006, 5.480284, 17.014635], [5.26638, -0.792506, 17.828814], [1.753069, 1.574311, 0.831448], [3.510441, 3.12341, 1.545432], [3.511014, 0.811803, 2.378635], [1.755417, 2.381572, 3.229452], [3.509167, 3.940319, 3.770016], [1.699638, 5.532129, 12.987132], [1.704284, 3.168803, 11.875451], [3.509841, 4.691797, 11.401913], [3.510044, 2.33571, 10.522029], [1.773477, 3.956093, 9.642109], [1.763437, 1.583681, 8.91987], [3.510252, 3.146005, 8.186995], [1.759529, 4.768744, 7.321277], [1.75207, 2.39534, 6.48079], [3.510867, 3.948814, 5.95062], [3.510479, 1.543036, 4.854821], [3.510331, 7.033397, 14.077045], [5.251286, 0.748103, 14.60126], [3.509863, 2.319701, 15.465525], [3.510128, 0.003132, 16.298079], [5.265834, 1.550525, 17.01385], [-0.003656, 3.133441, 17.822189], [3.510299, 5.503063, 0.829562], [5.266617, 7.051717, 1.546367], [5.267067, 4.740331, 2.379748], [3.50991, 6.310921, 3.233137], [5.267275, 0.009496, 3.7714], [3.509926, 1.646664, 12.969344], [3.509936, 7.068793, 11.905283], [5.260597, 0.772176, 11.362003], [5.242625, 6.270356, 10.501726], [3.510103, 0.022963, 9.669384], [3.510109, 5.51648, 8.902518], [5.260869, 7.07206, 8.178773], [3.510301, 0.833336, 7.337176], [3.510837, 6.331143, 6.464612], [5.277678, 0.024901, 5.954443], [5.274749, 5.47856, 4.854393], [5.282292, 3.121838, 14.070284], [-0.00366, 4.673024, 14.69073], [5.264044, 6.245555, 15.469512], [5.259276, 3.928944, 16.298067], [-0.00365, 5.481571, 17.025629], [1.753884, -0.792948, 17.828168], [5.267186, 1.573794, 0.828502], [-0.004257, 3.122919, 1.544647], [-0.0046, 0.813068, 2.381362], [5.264493, 2.381498, 3.229356], [-0.003062, 3.936296, 3.767651], [5.319716, 5.53199, 12.987263], [5.315422, 3.168868, 11.875622], [-0.003705, 4.716479, 11.267112], [-0.003847, 2.312122, 10.484744], [5.246962, 3.956007, 9.642272], [5.256933, 1.583692, 8.919618], [-0.003395, 3.144953, 8.172378], [5.261272, 4.768826, 7.321976], [5.268969, 2.395438, 6.481649], [-0.003676, 3.95754, 5.95242], [-0.003532, 1.558894, 4.856231], [-0.003871, 7.056253, 14.086227], [1.768815, 0.748075, 14.600789], [-0.003536, 2.306183, 15.461991], [-0.003603, 0.005644, 16.303462], [1.754476, 1.550539, 17.014105], [3.510009, 3.132729, 17.827004], [-0.004045, 5.503019, 0.828393], [1.753564, 7.053468, 1.551368], [1.752987, 4.740258, 2.376743], [-0.003605, 6.310875, 3.225727], [1.752936, 0.011435, 3.771938], [-0.004134, 1.556387, 12.989593], [-0.003995, 7.062355, 11.890611], [1.759312, 0.772282, 11.362558], [1.777485, 6.270718, 10.501829], [-0.003644, 0.040894, 9.663703], [-0.003505, 5.522921, 8.889865], [1.759687, 7.071805, 8.178894], [-0.003435, 0.838965, 7.348044], [-0.003599, 6.325693, 6.501449], [1.742989, 0.02429, 5.954823], [1.745973, 5.478931, 4.853767]]}}, {"cell": "clean Σ5(310) tilt boundary", "dft_version": "0.2.0", "k_mesh": [5, 4, 2], "energy_eV": -492618.604804432, "stress_GPa": [[0.0488, 0.0481, -0.0132], [0.0481, 1.1617, 0.0395], [-0.0132, 0.0395, 0.5342]], "total_site_moment_bohr_magnetons": 187.54, "start_made_by": "relaxation in the learned potential PET-OMat", "start_angstrom": {"symbols": ["Co", "Co", "Co", "Co", "Co", "Co", "Co", "Co", "Co", "Co", "Co", "Co", "Co", "Co", "Co", "Co", "Co", "Co", "Co", "Co", "Co", "Co", "Co", "Co", "Co", "Co", "Co", "Co", "Co", "Co", "Co", "Co", "Co", "Co", "Co", "Co", "Co", "Co", "Co", "Co", "Co", "Co", "Co", "Co", "Co", "Co", "Co", "Co", "Co", "Co", "Co", "Co", "Co", "Co", "Co", "Co", "Co", "Co", "Co", "Co", "Co", "Co", "Co", "Co", "Co", "Co", "Co", "Co", "Co", "Co", "Co", "Co", "Co", "Co", "Co", "Co", "Co", "Co", "Co", "Co", "Co", "Co", "Co", "Co", "Co", "Co", "Co", "Co", "Co", "Co", "Co", "Co", "Co", "Co", "Co", "Co"], "cell": [[3.5138, 5.555806, 0.0], [-7.0276, 5.555806, 0.0], [0.0, 1.111161, 18.178242]], "positions": [[-2.636704, 10.810594, 14.196378], [-0.879789, 6.961, 14.578898], [-2.636742, 8.63243, 15.111154], [-4.393464, 4.709042, 15.663759], [-6.150515, 6.427801, 16.287619], [-0.879741, 8.071929, 16.793511], [-2.636578, 9.732866, 17.362056], [-4.393451, 5.840292, 17.896879], [-2.637217, 6.413641, 0.308053], [-0.88029, 8.076872, 0.842876], [-2.637127, 9.737809, 1.411421], [-0.880153, 5.826131, 1.917313], [-2.637203, 7.544891, 2.541173], [-0.880126, 9.177308, 3.093778], [-6.150879, 5.292933, 3.626034], [-0.880163, 6.999144, 4.008554], [-2.636998, 7.456499, 13.091003], [-0.879883, 9.191153, 13.092301], [-2.636728, 10.813626, 11.986656], [-0.880039, 6.962441, 11.600728], [-2.63668, 8.631593, 11.071899], [-4.393859, 4.705992, 10.527777], [-2.637061, 6.431985, 9.886999], [-0.880114, 8.075699, 9.394376], [-2.636754, 9.734039, 8.810556], [-4.393606, 5.821948, 8.317933], [-2.636809, 7.547941, 7.677155], [-0.880188, 9.178145, 7.133033], [-6.150629, 5.291491, 6.604204], [-0.88014, 6.996112, 6.218275], [-2.636985, 8.618585, 5.112631], [-4.39367, 4.797433, 5.113929], [0.877096, 5.254789, 14.196378], [-4.393589, 6.961, 14.578898], [0.877058, 3.076624, 15.111154], [-4.393464, 10.264847, 15.663759], [0.877085, 6.427801, 16.287619], [-4.393541, 8.071929, 16.793511], [0.877222, 4.177061, 17.362056], [2.634149, 5.840292, 17.896879], [-6.151017, 6.413641, 0.308053], [-4.39409, 8.076872, 0.842876], [0.876673, 4.182003, 1.411421], [-4.393953, 5.826131, 1.917313], [0.876597, 1.989085, 2.541173], [-4.393926, 9.177308, 3.093778], [0.876721, 5.292933, 3.626034], [-4.393963, 6.999144, 4.008554], [-6.150798, 7.456499, 13.091003], [-4.393683, 9.191153, 13.092301], [0.877072, 5.257821, 11.986656], [-4.393839, 6.962441, 11.600728], [0.87712, 3.075787, 11.071899], [-4.393859, 10.261798, 10.527777], [-6.150861, 6.431985, 9.886999], [-4.393914, 8.075699, 9.394376], [0.877046, 4.178233, 8.810556], [2.633994, 5.821948, 8.317933], [0.876991, 1.992135, 7.677155], [-4.393988, 9.178145, 7.133033], [0.876971, 5.291491, 6.604204], [-4.39394, 6.996112, 6.218275], [0.876815, 3.062779, 5.112631], [2.63393, 4.797433, 5.113929], [-2.636704, 5.254789, 14.196378], [2.634011, 6.961, 14.578898], [-2.636742, 3.076624, 15.111154], [-0.879664, 4.709042, 15.663759], [-2.636715, 6.427801, 16.287619], [-0.879741, 2.516124, 16.793511], [-2.636578, 4.177061, 17.362056], [-0.879651, 5.840292, 17.896879], [0.876583, 6.413641, 0.308053], [-0.88029, 2.521066, 0.842876], [-2.637127, 4.182003, 1.411421], [2.633647, 5.826131, 1.917313], [0.876597, 7.544891, 2.541173], [-0.880126, 3.621503, 3.093778], [-2.637079, 5.292933, 3.626034], [-0.880163, 1.443338, 4.008554], [0.876802, 7.456499, 13.091003], [-0.879883, 3.635347, 13.092301], [-2.636728, 5.257821, 11.986656], [2.633761, 6.962441, 11.600728], [-2.63668, 3.075787, 11.071899], [-0.880059, 4.705992, 10.527777], [0.876739, 6.431985, 9.886999], [-0.880114, 2.519893, 9.394376], [-2.636754, 4.178233, 8.810556], [-0.879806, 5.821948, 8.317933], [0.876991, 7.547941, 7.677155], [-0.880188, 3.62234, 7.133033], [-2.636829, 5.291491, 6.604204], [-0.88014, 1.440306, 6.218275], [-2.636985, 3.062779, 5.112631], [-0.87987, 4.797433, 5.113929]]}, "relaxed_by_dft_angstrom": {"symbols": ["Co", "Co", "Co", "Co", "Co", "Co", "Co", "Co", "Co", "Co", "Co", "Co", "Co", "Co", "Co", "Co", "Co", "Co", "Co", "Co", "Co", "Co", "Co", "Co", "Co", "Co", "Co", "Co", "Co", "Co", "Co", "Co", "Co", "Co", "Co", "Co", "Co", "Co", "Co", "Co", "Co", "Co", "Co", "Co", "Co", "Co", "Co", "Co", "Co", "Co", "Co", "Co", "Co", "Co", "Co", "Co", "Co", "Co", "Co", "Co", "Co", "Co", "Co", "Co", "Co", "Co", "Co", "Co", "Co", "Co", "Co", "Co", "Co", "Co", "Co", "Co", "Co", "Co", "Co", "Co", "Co", "Co", "Co", "Co", "Co", "Co", "Co", "Co", "Co", "Co", "Co", "Co", "Co", "Co", "Co", "Co"], "cell": [[3.5138, 5.555806, 0.0], [-7.0276, 5.555806, 0.0], [0.0, 1.111161, 18.178242]], "positions": [[-2.636446, 10.809522, 14.195969], [-0.879503, 6.940236, 14.581838], [-2.636291, 8.62345, 15.123669], [-4.393398, 4.700156, 15.673595], [-6.150312, 6.422511, 16.290955], [-0.879608, 8.066246, 16.784538], [-2.636683, 9.733011, 17.356532], [-4.393758, 5.841734, 17.901857], [-2.63691, 6.412199, 0.303075], [-0.880185, 8.076727, 0.8484], [-2.63726, 9.743492, 1.420394], [-0.880355, 5.831422, 1.913977], [-2.63727, 7.553777, 2.531337], [-0.880577, 9.186288, 3.081263], [-6.151165, 5.313697, 3.623094], [-0.880422, 7.000217, 4.008963], [-2.636435, 7.434305, 13.09108], [-0.879287, 9.23445, 13.08801], [-2.636367, 10.818494, 11.985196], [-0.879501, 6.948737, 11.59576], [-2.636293, 8.628003, 11.05985], [-4.393476, 4.69969, 10.51775], [-2.636699, 6.430099, 9.886192], [-0.87992, 8.073597, 9.393431], [-2.636948, 9.736141, 8.811501], [-4.393969, 5.823833, 8.31874], [-2.637192, 7.554242, 7.687182], [-0.880575, 9.181736, 7.145081], [-6.151167, 5.305195, 6.609172], [-0.8805, 6.991244, 6.219736], [-2.637581, 8.575288, 5.116922], [-4.394232, 4.819628, 5.113852], [0.877354, 5.253716, 14.195969], [-4.393303, 6.940236, 14.581838], [0.877509, 3.067644, 15.123669], [-4.393398, 10.255962, 15.673595], [0.877288, 6.422511, 16.290955], [-4.393408, 8.066246, 16.784538], [0.877117, 4.177205, 17.356532], [2.633842, 5.841734, 17.901857], [-6.15071, 6.412199, 0.303075], [-4.393985, 8.076727, 0.8484], [0.87654, 4.187686, 1.420394], [-4.394155, 5.831422, 1.913977], [0.87653, 1.997971, 2.531337], [-4.394377, 9.186288, 3.081263], [0.876435, 5.313697, 3.623094], [-4.394222, 7.000217, 4.008963], [-6.150235, 7.434305, 13.09108], [-4.393087, 9.23445, 13.08801], [0.877433, 5.262688, 11.985196], [-4.393301, 6.948737, 11.59576], [0.877507, 3.072197, 11.05985], [-4.393476, 10.255496, 10.51775], [-6.150499, 6.430099, 9.886192], [-4.39372, 8.073597, 9.393431], [0.876852, 4.180335, 8.811501], [2.633631, 5.823833, 8.31874], [0.876608, 1.998436, 7.687182], [-4.394375, 9.181736, 7.145081], [0.876433, 5.305195, 6.609172], [-4.3943, 6.991244, 6.219736], [0.876219, 3.019482, 5.116922], [2.633368, 4.819628, 5.113852], [-2.636446, 5.253716, 14.195969], [2.634297, 6.940236, 14.581838], [-2.636291, 3.067644, 15.123669], [-0.879598, 4.700156, 15.673595], [-2.636512, 6.422511, 16.290955], [-0.879608, 2.51044, 16.784538], [-2.636683, 4.177205, 17.356532], [-0.879958, 5.841734, 17.901857], [0.87689, 6.412199, 0.303075], [-0.880185, 2.520921, 0.8484], [-2.63726, 4.187686, 1.420394], [2.633445, 5.831422, 1.913977], [0.87653, 7.553777, 2.531337], [-0.880577, 3.630482, 3.081263], [-2.637365, 5.313697, 3.623094], [-0.880422, 1.444411, 4.008963], [0.877365, 7.434305, 13.09108], [-0.879287, 3.678644, 13.08801], [-2.636367, 5.262688, 11.985196], [2.634299, 6.948737, 11.59576], [-2.636293, 3.072197, 11.05985], [-0.879676, 4.69969, 10.51775], [0.877101, 6.430099, 9.886192], [-0.87992, 2.517791, 9.393431], [-2.636948, 4.180335, 8.811501], [-0.880169, 5.823833, 8.31874], [0.876608, 7.554242, 7.687182], [-0.880575, 3.62593, 7.145081], [-2.637367, 5.305195, 6.609172], [-0.8805, 1.435438, 6.219736], [-2.637581, 3.019482, 5.116922], [-0.880432, 4.819628, 5.113852]]}}, {"cell": "Σ5(310) tilt boundary with one Si", "site": "in place of one Co, 0.0 Å from site 1, 10 neighbours at 2.36–2.49 Å and the next at 3.37", "energy_from_the_grain_eV": -0.469, "dft_version": "0.2.0", "k_mesh": [5, 4, 2], "energy_eV": -488127.1066324618, "stress_GPa": [[0.1223, 0.0481, -0.0149], [0.0481, 1.1832, -0.0016], [-0.0149, -0.0016, 0.5611]], "total_site_moment_bohr_magnetons": 184.59, "start_made_by": "relaxation in the learned potential PET-OMat", "start_angstrom": {"symbols": ["Co", "Co", "Co", "Co", "Co", "Co", "Co", "Co", "Co", "Co", "Co", "Co", "Co", "Co", "Co", "Co", "Co", "Co", "Co", "Co", "Co", "Co", "Co", "Co", "Co", "Co", "Co", "Co", "Co", "Co", "Co", "Co", "Co", "Co", "Co", "Co", "Co", "Co", "Co", "Co", "Co", "Co", "Co", "Co", "Co", "Co", "Co", "Co", "Co", "Co", "Co", "Co", "Co", "Co", "Co", "Co", "Co", "Co", "Co", "Co", "Co", "Co", "Co", "Co", "Co", "Co", "Co", "Co", "Co", "Co", "Co", "Co", "Co", "Co", "Co", "Co", "Co", "Co", "Co", "Co", "Si", "Co", "Co", "Co", "Co", "Co", "Co", "Co", "Co", "Co", "Co", "Co", "Co", "Co", "Co", "Co"], "cell": [[3.5138, 5.555806, 0.0], [-7.0276, 5.555806, 0.0], [0.0, 1.111161, 18.178242]], "positions": [[-2.632085, 10.80966, 14.198726], [-0.873459, 6.93908, 14.579442], [-2.631869, 8.628062, 15.123937], [-4.393866, 4.70672, 15.675592], [-6.160342, 6.430866, 16.282167], [-0.876832, 8.069711, 16.780413], [-2.636555, 9.738174, 17.358133], [-4.390804, 5.844698, 17.903755], [-2.636412, 6.414932, 0.302469], [-0.877496, 8.079933, 0.848597], [-2.634696, 9.745606, 1.421357], [-0.879817, 5.834113, 1.917023], [-2.635541, 7.555418, 2.53291], [-0.879585, 9.188625, 3.08481], [-6.150493, 5.316099, 3.625536], [-0.879312, 7.002253, 4.014747], [-2.637339, 7.437666, 13.09541], [-0.882435, 9.24505, 13.093795], [-2.631452, 10.819225, 11.993039], [-0.873482, 6.946911, 11.606619], [-2.631317, 8.633485, 11.069392], [-4.393611, 4.707133, 10.52623], [-2.624988, 6.440682, 9.906665], [-0.877642, 8.078415, 9.407263], [-2.635568, 9.74309, 8.821009], [-4.39074, 5.829457, 8.328282], [-2.636738, 7.558586, 7.697984], [-0.876746, 9.185937, 7.156063], [-6.14918, 5.308186, 6.61889], [-0.87954, 6.99479, 6.227401], [-2.636569, 8.577657, 5.122406], [-4.394583, 4.821514, 5.119881], [0.878293, 5.261488, 14.19758], [-4.39463, 6.946393, 14.581593], [0.87565, 3.087262, 15.113767], [-4.391134, 10.258837, 15.672822], [0.877526, 6.418364, 16.302028], [-4.393692, 8.066491, 16.7826], [0.877144, 4.17781, 17.358617], [2.635216, 5.844679, 17.905045], [-6.149418, 6.413514, 0.303618], [-4.393093, 8.079142, 0.850432], [0.877136, 4.189563, 1.422023], [-4.39312, 5.834397, 1.915688], [0.876904, 2.000054, 2.533386], [-4.392678, 9.188792, 3.084463], [0.877075, 5.31542, 3.626357], [-4.392797, 7.002352, 4.014077], [-6.150352, 7.436365, 13.095283], [-4.390005, 9.235851, 13.093064], [0.88011, 5.269888, 11.994168], [-4.394432, 6.955913, 11.604959], [0.876596, 3.092841, 11.078911], [-4.390002, 10.259936, 10.527738], [-6.159671, 6.440123, 9.905189], [-4.393405, 8.076782, 9.40521], [0.877705, 4.183049, 8.820005], [2.635665, 5.828091, 8.326387], [0.878326, 2.001343, 7.69742], [-4.392931, 9.1856, 7.153629], [0.876531, 5.308278, 6.616839], [-4.392852, 6.994261, 6.227434], [0.877462, 3.022108, 5.122354], [2.634761, 4.822811, 5.119708], [-2.639347, 5.256414, 14.199273], [2.631, 6.938358, 14.58312], [-2.635976, 3.069678, 15.142223], [-0.879583, 4.704036, 15.66959], [-2.624514, 6.431887, 16.280681], [-0.879709, 2.51314, 16.779442], [-2.635482, 4.177685, 17.345351], [-0.882107, 5.84424, 17.905133], [0.877856, 6.415675, 0.305384], [-0.881693, 2.523399, 0.849594], [-2.637125, 4.191588, 1.425051], [2.634518, 5.83366, 1.917362], [0.877141, 7.555822, 2.534452], [-0.879514, 3.633248, 3.084308], [-2.637208, 5.315539, 3.626787], [-0.879164, 1.446914, 4.01429], [0.88011, 7.458688, 13.093425], [-0.878244, 3.688072, 13.091441], [-2.638593, 5.265418, 11.992392], [2.631391, 6.947508, 11.602724], [-2.636231, 3.075325, 11.050013], [-0.879132, 4.704768, 10.531487], [0.877738, 6.428198, 9.886838], [-0.879005, 2.522692, 9.407931], [-2.635197, 4.18225, 8.832652], [-0.8819, 5.82799, 8.326306], [0.878034, 7.558276, 7.695886], [-0.881497, 3.629805, 7.154644], [-2.637979, 5.310495, 6.614782], [-0.878046, 1.438514, 6.226988], [-2.636458, 3.022093, 5.123684], [-0.879908, 4.821907, 5.119925]]}, "relaxed_by_dft_angstrom": {"symbols": ["Co", "Co", "Co", "Co", "Co", "Co", "Co", "Co", "Co", "Co", "Co", "Co", "Co", "Co", "Co", "Co", "Co", "Co", "Co", "Co", "Co", "Co", "Co", "Co", "Co", "Co", "Co", "Co", "Co", "Co", "Co", "Co", "Co", "Co", "Co", "Co", "Co", "Co", "Co", "Co", "Co", "Co", "Co", "Co", "Co", "Co", "Co", "Co", "Co", "Co", "Co", "Co", "Co", "Co", "Co", "Co", "Co", "Co", "Co", "Co", "Co", "Co", "Co", "Co", "Co", "Co", "Co", "Co", "Co", "Co", "Co", "Co", "Co", "Co", "Co", "Co", "Co", "Co", "Co", "Co", "Si", "Co", "Co", "Co", "Co", "Co", "Co", "Co", "Co", "Co", "Co", "Co", "Co", "Co", "Co", "Co"], "cell": [[3.5138, 5.555806, 0.0], [-7.0276, 5.555806, 0.0], [0.0, 1.111161, 18.178242]], "positions": [[-2.617707, 10.817087, 14.198985], [-0.883153, 6.933937, 14.592347], [-2.631671, 8.63542, 15.122114], [-4.390196, 4.706919, 15.683716], [-6.156796, 6.433946, 16.285961], [-0.878273, 8.070253, 16.784265], [-2.636002, 9.738187, 17.358989], [-4.392895, 5.846412, 17.903254], [-2.636986, 6.416607, 0.306517], [-0.878622, 8.08098, 0.84996], [-2.635165, 9.746976, 1.423777], [-0.87969, 5.834836, 1.916446], [-2.635675, 7.556329, 2.53524], [-0.880143, 9.188303, 3.085301], [-6.150408, 5.314911, 3.628177], [-0.880771, 7.001563, 4.014722], [-2.647603, 7.43495, 13.096144], [-0.862917, 9.227016, 13.09599], [-2.618363, 10.824959, 11.992321], [-0.884314, 6.939543, 11.596882], [-2.631726, 8.638601, 11.07188], [-4.390187, 4.704268, 10.519196], [-2.628803, 6.439915, 9.895967], [-0.880118, 8.076725, 9.403074], [-2.636288, 9.740434, 8.818886], [-4.392894, 5.828079, 8.326715], [-2.636749, 7.557338, 7.691296], [-0.878333, 9.186571, 7.152884], [-6.148576, 5.307089, 6.616101], [-0.87709, 6.99625, 6.227232], [-2.636568, 8.577628, 5.120781], [-4.392529, 4.823667, 5.118152], [0.872621, 5.261043, 14.193687], [-4.390603, 6.957706, 14.595604], [0.876289, 3.092065, 15.116257], [-4.387477, 10.266908, 15.671457], [0.878268, 6.413865, 16.300522], [-4.393607, 8.074274, 16.787044], [0.878213, 4.179681, 17.359414], [2.636468, 5.845116, 17.906005], [-6.149085, 6.41583, 0.305077], [-4.392933, 8.080305, 0.854094], [0.877259, 4.189198, 1.424195], [-4.393036, 5.834579, 1.917101], [0.877291, 1.999051, 2.535817], [-4.393647, 9.188683, 3.086366], [0.877082, 5.314857, 3.626017], [-4.392391, 7.002161, 4.014198], [-6.131901, 7.44389, 13.096562], [-4.377602, 9.248077, 13.092255], [0.87335, 5.269237, 11.995579], [-4.390907, 6.964124, 11.592412], [0.876467, 3.095532, 11.078459], [-4.386844, 10.265286, 10.528437], [-6.156203, 6.440488, 9.900754], [-4.393726, 8.080306, 9.400835], [0.877991, 4.182676, 8.819793], [2.636486, 5.825617, 8.324112], [0.877444, 2.002102, 7.693239], [-4.393282, 9.184895, 7.148761], [0.876748, 5.305211, 6.616698], [-4.394072, 6.994694, 6.226442], [0.875988, 3.02126, 5.120826], [2.633945, 4.825151, 5.119412], [-2.647584, 5.261816, 14.202179], [2.639299, 6.935471, 14.587324], [-2.636772, 3.063306, 15.135833], [-0.885966, 4.707938, 15.677268], [-2.628289, 6.43331, 16.291459], [-0.877974, 2.514478, 16.780577], [-2.635406, 4.175179, 17.351692], [-0.880633, 5.843094, 17.906833], [0.877759, 6.414671, 0.305919], [-0.879918, 2.523011, 0.85117], [-2.63754, 4.190307, 1.421983], [2.633962, 5.834836, 1.917515], [0.876513, 7.556672, 2.536346], [-0.879546, 3.633112, 3.085387], [-2.636483, 5.314605, 3.62645], [-0.879998, 1.447063, 4.013262], [0.875545, 7.442404, 13.094057], [-0.907682, 3.675113, 13.09554], [-2.647869, 5.269336, 11.990719], [2.640642, 6.941689, 11.601687], [-2.636648, 3.066857, 11.05495], [-0.887077, 4.705701, 10.524705], [0.877946, 6.422098, 9.886769], [-0.876539, 2.521262, 9.407252], [-2.635795, 4.177707, 8.827993], [-0.881072, 5.823935, 8.322753], [0.878113, 7.557413, 7.693978], [-0.881249, 3.627946, 7.15206], [-2.637485, 5.306729, 6.618608], [-0.881739, 1.43867, 6.226046], [-2.63654, 3.023041, 5.116845], [-0.880386, 4.824483, 5.119641]]}}, {"cell": "Σ5(310) tilt boundary with one Si", "site": "in place of one Co, 0.0 Å from site 3, with like sites only 2.21 Å apart, 10 neighbours at 2.23–2.62 Å and the next at 3.31", "energy_from_the_grain_eV": -0.396, "dft_version": "0.2.0", "k_mesh": [5, 4, 2], "energy_eV": -488127.0328366488, "stress_GPa": [[0.0169, 0.043, -0.0083], [0.043, 1.0761, -0.0847], [-0.0083, -0.0847, 0.4196]], "total_site_moment_bohr_magnetons": 184.64, "start_made_by": "relaxation in the learned potential PET-OMat", "start_angstrom": {"symbols": ["Co", "Co", "Co", "Co", "Co", "Co", "Co", "Co", "Co", "Co", "Co", "Co", "Co", "Co", "Co", "Co", "Co", "Co", "Co", "Co", "Co", "Co", "Co", "Co", "Co", "Co", "Co", "Co", "Co", "Co", "Co", "Co", "Co", "Co", "Co", "Co", "Co", "Co", "Co", "Co", "Co", "Co", "Co", "Co", "Co", "Co", "Co", "Co", "Co", "Co", "Co", "Co", "Co", "Co", "Co", "Co", "Co", "Co", "Co", "Co", "Co", "Co", "Co", "Co", "Si", "Co", "Co", "Co", "Co", "Co", "Co", "Co", "Co", "Co", "Co", "Co", "Co", "Co", "Co", "Co", "Co", "Co", "Co", "Co", "Co", "Co", "Co", "Co", "Co", "Co", "Co", "Co", "Co", "Co", "Co", "Co"], "cell": [[3.5138, 5.555806, 0.0], [-7.0276, 5.555806, 0.0], [0.0, 1.111161, 18.178242]], "positions": [[-2.646485, 10.819715, 14.197116], [-0.862924, 6.956407, 14.587357], [-2.633599, 8.637812, 15.121502], [-4.408717, 4.708203, 15.690361], [-6.153937, 6.428724, 16.299144], [-0.878639, 8.071419, 16.784726], [-2.629553, 9.738754, 17.351066], [-4.39422, 5.849519, 17.904012], [-2.636136, 6.412428, 0.295541], [-0.881329, 8.081494, 0.851733], [-2.636879, 9.747843, 1.420984], [-0.881205, 5.836969, 1.917491], [-2.636788, 7.560645, 2.537924], [-0.878846, 9.191102, 3.083551], [-6.150687, 5.317634, 3.623701], [-0.878259, 7.004541, 4.012632], [-2.635757, 7.397656, 13.108814], [-0.878482, 9.236809, 13.096396], [-2.631436, 10.823955, 11.988099], [-0.875633, 6.955156, 11.589139], [-2.631561, 8.627107, 11.089185], [-4.381479, 4.699974, 10.533446], [-2.635597, 6.423824, 9.901739], [-0.882685, 8.076356, 9.39862], [-2.63297, 9.737902, 8.823781], [-4.39059, 5.825629, 8.325966], [-2.635436, 7.556145, 7.693282], [-0.880444, 9.183864, 7.14916], [-6.149605, 5.307151, 6.617899], [-0.87972, 6.992136, 6.224428], [-2.636431, 8.577857, 5.119318], [-4.39515, 4.823311, 5.117308], [0.889878, 5.258143, 14.199748], [-4.412967, 6.955365, 14.5872], [0.885187, 3.067083, 15.120438], [-4.392084, 10.261362, 15.678874], [0.882025, 6.43922, 16.290333], [-4.393254, 8.072514, 16.786928], [0.870568, 4.182755, 17.351312], [2.632276, 5.844674, 17.906461], [-6.151182, 6.420141, 0.307397], [-4.39145, 8.079839, 0.855567], [0.877962, 4.191618, 1.421101], [-4.391701, 5.836951, 1.917175], [0.877059, 2.003273, 2.533959], [-4.393739, 9.191621, 3.083542], [0.877058, 5.317718, 3.625208], [-4.394605, 7.004557, 4.013262], [-6.153427, 7.444046, 13.082542], [-4.388246, 9.23172, 13.086217], [0.876484, 5.262053, 11.988637], [-4.395116, 6.956584, 11.585403], [0.874889, 3.078833, 11.056258], [-4.390019, 10.256756, 10.525996], [-6.148212, 6.432653, 9.888489], [-4.38648, 8.078448, 9.398844], [0.877741, 4.184003, 8.816725], [2.635269, 5.825404, 8.324787], [0.879588, 2.00245, 7.692573], [-4.390567, 9.184906, 7.150546], [0.876878, 5.307079, 6.614231], [-4.392188, 6.992991, 6.225499], [0.877768, 3.022899, 5.120924], [2.635134, 4.823883, 5.118028], [-2.638144, 5.249793, 14.2391], [2.63767, 6.952988, 14.583431], [-2.642482, 3.060759, 15.132389], [-0.864389, 4.710131, 15.690822], [-2.636032, 6.433203, 16.302552], [-0.878751, 2.519447, 16.783891], [-2.636838, 4.184124, 17.363434], [-0.876726, 5.849075, 17.902658], [0.878845, 6.418895, 0.3071], [-0.879914, 2.527352, 0.851061], [-2.636358, 4.19253, 1.422336], [2.634146, 5.836767, 1.917885], [0.877671, 7.558404, 2.53436], [-0.879772, 3.635433, 3.083494], [-2.637303, 5.318809, 3.62656], [-0.879073, 1.44906, 4.013785], [0.881191, 7.428965, 13.087114], [-0.88066, 3.685597, 13.102908], [-2.634927, 5.267439, 12.020778], [2.634158, 6.951496, 11.595345], [-2.633331, 3.078625, 11.06381], [-0.890677, 4.703099, 10.529285], [0.877306, 6.431458, 9.890518], [-0.880181, 2.520527, 9.395178], [-2.637375, 4.180427, 8.815637], [-0.881443, 5.824941, 8.324684], [0.876299, 7.555397, 7.690994], [-0.8796, 3.628519, 7.148408], [-2.63744, 5.307257, 6.612982], [-0.877732, 1.437129, 6.225735], [-2.636816, 3.022576, 5.120847], [-0.879684, 4.823005, 5.116812]]}, "relaxed_by_dft_angstrom": {"symbols": ["Co", "Co", "Co", "Co", "Co", "Co", "Co", "Co", "Co", "Co", "Co", "Co", "Co", "Co", "Co", "Co", "Co", "Co", "Co", "Co", "Co", "Co", "Co", "Co", "Co", "Co", "Co", "Co", "Co", "Co", "Co", "Co", "Co", "Co", "Co", "Co", "Co", "Co", "Co", "Co", "Co", "Co", "Co", "Co", "Co", "Co", "Co", "Co", "Co", "Co", "Co", "Co", "Co", "Co", "Co", "Co", "Co", "Co", "Co", "Co", "Co", "Co", "Co", "Co", "Si", "Co", "Co", "Co", "Co", "Co", "Co", "Co", "Co", "Co", "Co", "Co", "Co", "Co", "Co", "Co", "Co", "Co", "Co", "Co", "Co", "Co", "Co", "Co", "Co", "Co", "Co", "Co", "Co", "Co", "Co", "Co"], "cell": [[3.5138, 5.555806, 0.0], [-7.0276, 5.555806, 0.0], [0.0, 1.111161, 18.178242]], "positions": [[-2.633162, 10.82776, 14.198521], [-0.855668, 6.966662, 14.595884], [-2.627159, 8.64991, 15.117195], [-4.405295, 4.720747, 15.70146], [-6.156217, 6.433161, 16.30348], [-0.874081, 8.076992, 16.78861], [-2.629983, 9.73747, 17.35391], [-4.393823, 5.852634, 17.905315], [-2.637114, 6.414653, 0.296213], [-0.879811, 8.08375, 0.853856], [-2.637343, 9.74884, 1.425287], [-0.879562, 5.837634, 1.918215], [-2.638114, 7.557932, 2.534139], [-0.881454, 9.190938, 3.085018], [-6.150429, 5.317082, 3.625467], [-0.880867, 7.00513, 4.012198], [-2.637209, 7.367446, 13.122515], [-0.886044, 9.227224, 13.073133], [-2.635962, 10.823748, 11.986016], [-0.871253, 6.95855, 11.589184], [-2.633858, 8.621851, 11.097648], [-4.392688, 4.70245, 10.528795], [-2.637015, 6.426827, 9.899013], [-0.884884, 8.074734, 9.400617], [-2.634691, 9.73342, 8.823024], [-4.392534, 5.823142, 8.322655], [-2.635758, 7.549594, 7.696127], [-0.883339, 9.182397, 7.149493], [-6.148646, 5.30512, 6.615383], [-0.881465, 6.99272, 6.22332], [-2.63732, 8.576339, 5.115571], [-4.394768, 4.823693, 5.117869], [0.884751, 5.263019, 14.202986], [-4.418191, 6.974687, 14.600653], [0.881065, 3.072394, 15.12005], [-4.388024, 10.259884, 15.677657], [0.884196, 6.437289, 16.298085], [-4.395103, 8.078067, 16.791335], [0.871852, 4.185816, 17.352664], [2.634522, 5.846854, 17.906553], [-6.149845, 6.422316, 0.307784], [-4.392322, 8.084362, 0.854221], [0.877765, 4.19155, 1.422705], [-4.393278, 5.838624, 1.917111], [0.878711, 2.003793, 2.538248], [-4.39374, 9.190349, 3.086083], [0.877731, 5.316758, 3.62659], [-4.392524, 7.002612, 4.014699], [-6.159885, 7.443822, 13.085801], [-4.38427, 9.245682, 13.084078], [0.874793, 5.261103, 11.986675], [-4.399477, 6.958388, 11.592528], [0.876067, 3.074477, 11.059547], [-4.390983, 10.256243, 10.518423], [-6.147521, 6.431117, 9.88462], [-4.386683, 8.075966, 9.400822], [0.879676, 4.180324, 8.812307], [2.636394, 5.824031, 8.321121], [0.879744, 2.000545, 7.690459], [-4.388765, 9.183544, 7.148116], [0.877111, 5.30491, 6.613563], [-4.392573, 6.993805, 6.22584], [0.877808, 3.022605, 5.12028], [2.635711, 4.82643, 5.118465], [-2.645506, 5.232545, 14.229899], [2.637247, 6.944486, 14.591638], [-2.643016, 3.055858, 15.136457], [-0.868459, 4.721299, 15.69425], [-2.634814, 6.439045, 16.28977], [-0.880822, 2.525796, 16.785157], [-2.635316, 4.187251, 17.366748], [-0.878233, 5.853024, 17.903566], [0.878268, 6.419722, 0.309026], [-0.879093, 2.529097, 0.854254], [-2.636367, 4.193353, 1.424071], [2.633864, 5.835896, 1.918557], [0.877457, 7.560546, 2.538165], [-0.878537, 3.63536, 3.086597], [-2.637077, 5.315531, 3.624366], [-0.879376, 1.449025, 4.013427], [0.890228, 7.426584, 13.08826], [-0.87771, 3.677762, 13.102058], [-2.630879, 5.253359, 12.002931], [2.635662, 6.947239, 11.585574], [-2.633448, 3.073799, 11.061776], [-0.879528, 4.703813, 10.519346], [0.877449, 6.429582, 9.885751], [-0.878603, 2.519083, 9.39143], [-2.63902, 4.178267, 8.812754], [-0.881253, 5.823533, 8.321978], [0.87485, 7.553069, 7.689768], [-0.880709, 3.62783, 7.147549], [-2.637487, 5.30377, 6.612466], [-0.878713, 1.438727, 6.225406], [-2.637459, 3.02166, 5.120443], [-0.879808, 4.82498, 5.11688]]}}, {"cell": "Σ5(310) tilt boundary with one Si", "site": "interstitial, 11 neighbours at 2.24–2.73 Å and the next at 3.56", "energy_from_the_grain_eV": -0.332, "dft_version": "0.2.0", "k_mesh": [5, 4, 2], "energy_eV": -493258.465928482, "stress_GPa": [[-1.7828, 0.0017, -0.0196], [0.0017, -0.8511, -0.0197], [-0.0196, -0.0197, -1.5172]], "total_site_moment_bohr_magnetons": 185.89, "start_made_by": "relaxation in the learned potential PET-OMat", "start_angstrom": {"symbols": ["Co", "Co", "Co", "Co", "Co", "Co", "Co", "Co", "Co", "Co", "Co", "Co", "Co", "Co", "Co", "Co", "Co", "Co", "Co", "Co", "Co", "Co", "Co", "Co", "Co", "Co", "Co", "Co", "Co", "Co", "Co", "Co", "Co", "Co", "Co", "Co", "Co", "Co", "Co", "Co", "Co", "Co", "Co", "Co", "Co", "Co", "Co", "Co", "Co", "Co", "Co", "Co", "Co", "Co", "Co", "Co", "Co", "Co", "Co", "Co", "Co", "Co", "Co", "Co", "Co", "Co", "Co", "Co", "Co", "Co", "Co", "Co", "Co", "Co", "Co", "Co", "Co", "Co", "Co", "Co", "Co", "Co", "Co", "Co", "Co", "Co", "Co", "Co", "Co", "Co", "Co", "Co", "Co", "Co", "Co", "Co", "Si"], "cell": [[3.5138, 5.555806, 0.0], [-7.0276, 5.555806, 0.0], [0.0, 1.111161, 18.178242]], "positions": [[-2.781841, 10.771416, 14.24944], [-0.88061, 6.946307, 14.609294], [-2.619762, 8.612033, 15.156242], [-4.382559, 4.73312, 15.651031], [-6.182893, 6.417249, 16.344223], [-0.870914, 8.090107, 16.803733], [-2.62808, 9.745919, 17.37638], [-4.395476, 5.847621, 17.911382], [-2.627871, 6.429989, 0.336733], [-0.881816, 8.092671, 0.868192], [-2.637102, 9.757025, 1.437559], [-0.882834, 5.849808, 1.942298], [-2.640753, 7.576821, 2.551403], [-0.882994, 9.208372, 3.088672], [-6.148627, 5.335898, 3.624828], [-0.885705, 7.026058, 4.010221], [-2.713512, 7.397086, 13.094691], [-0.920362, 9.033404, 13.092417], [-2.784707, 10.780763, 11.940442], [-0.879868, 6.958351, 11.576087], [-2.61975, 8.618908, 11.035608], [-4.382, 4.735426, 10.550211], [-2.614228, 6.440973, 9.847144], [-0.869961, 8.102664, 9.384691], [-2.63052, 9.751848, 8.800751], [-4.395329, 5.83243, 8.323714], [-2.627836, 7.57716, 7.6623], [-0.878572, 9.202504, 7.137783], [-6.150224, 5.32003, 6.601925], [-0.879681, 7.01714, 6.203924], [-2.641147, 8.594956, 5.112597], [-4.398473, 4.83797, 5.11264], [0.861401, 5.244297, 14.210288], [-4.407766, 7.081772, 14.824537], [0.826721, 3.060668, 15.154037], [-4.454777, 10.228872, 15.749508], [0.874372, 6.421358, 16.32298], [-4.404353, 8.101568, 16.91083], [0.861078, 4.175417, 17.427108], [2.616351, 5.841532, 17.944974], [-6.16802, 6.417886, 0.347388], [-4.393031, 8.100576, 0.900326], [0.866497, 4.204237, 1.45437], [-4.394979, 5.849434, 1.922682], [0.870484, 2.019387, 2.549955], [-4.398413, 9.204899, 3.100849], [0.866726, 5.337662, 3.64491], [-4.399955, 7.018853, 4.015156], [-6.106914, 7.408441, 13.095066], [-4.417147, 9.231709, 13.094934], [0.86215, 5.25384, 11.984325], [-4.407399, 7.092594, 11.363391], [0.827186, 3.066277, 11.03751], [-4.457939, 10.230018, 10.451474], [-6.184576, 6.428164, 9.842393], [-4.406083, 8.114253, 9.274902], [0.86012, 4.181822, 8.746504], [2.614689, 5.821157, 8.281688], [0.860498, 2.008189, 7.647602], [-4.394113, 9.200429, 7.09366], [0.866411, 5.323293, 6.575095], [-4.393063, 7.001373, 6.220692], [0.87109, 3.041678, 5.115198], [2.638459, 4.853758, 5.10099], [-2.485384, 5.213204, 14.241847], [2.629684, 6.933459, 14.607099], [-2.619325, 3.051979, 15.153923], [-0.842833, 4.707614, 15.775311], [-2.615672, 6.428121, 16.340433], [-0.89272, 2.507444, 16.826331], [-2.645524, 4.189212, 17.376369], [-0.877683, 5.860077, 17.947091], [0.869026, 6.423109, 0.330837], [-0.89691, 2.531995, 0.877861], [-2.643059, 4.205414, 1.435798], [2.620429, 5.841992, 1.941579], [0.869393, 7.574221, 2.547047], [-0.890031, 3.652166, 3.093836], [-2.647696, 5.338433, 3.628313], [-0.885343, 1.471474, 4.008739], [0.890791, 7.410644, 13.095671], [-0.839971, 3.614329, 13.091822], [-2.481882, 5.223132, 11.948857], [2.628756, 6.944556, 11.578354], [-2.618223, 3.05865, 11.039126], [-0.839764, 4.708082, 10.426155], [0.874176, 6.430116, 9.864958], [-0.892434, 2.515771, 9.360458], [-2.641651, 4.197484, 8.802999], [-0.876018, 5.846176, 8.279886], [0.867966, 7.568901, 7.672713], [-0.898469, 3.640219, 7.123644], [-2.645472, 5.328168, 6.603666], [-0.896845, 1.453218, 6.207347], [-2.644279, 3.039599, 5.111322], [-0.898659, 4.843663, 5.110098], [-4.396775, 5.686747, 13.094142]]}, "relaxed_by_dft_angstrom": {"symbols": ["Co", "Co", "Co", "Co", "Co", "Co", "Co", "Co", "Co", "Co", "Co", "Co", "Co", "Co", "Co", "Co", "Co", "Co", "Co", "Co", "Co", "Co", "Co", "Co", "Co", "Co", "Co", "Co", "Co", "Co", "Co", "Co", "Co", "Co", "Co", "Co", "Co", "Co", "Co", "Co", "Co", "Co", "Co", "Co", "Co", "Co", "Co", "Co", "Co", "Co", "Co", "Co", "Co", "Co", "Co", "Co", "Co", "Co", "Co", "Co", "Co", "Co", "Co", "Co", "Co", "Co", "Co", "Co", "Co", "Co", "Co", "Co", "Co", "Co", "Co", "Co", "Co", "Co", "Co", "Co", "Co", "Co", "Co", "Co", "Co", "Co", "Co", "Co", "Co", "Co", "Co", "Co", "Co", "Co", "Co", "Co", "Si"], "cell": [[3.5138, 5.555806, 0.0], [-7.0276, 5.555806, 0.0], [0.0, 1.111161, 18.178242]], "positions": [[-2.7746, 10.762898, 14.264195], [-0.873725, 6.960426, 14.595984], [-2.622671, 8.609809, 15.135403], [-4.391036, 4.710302, 15.643516], [-6.187023, 6.422159, 16.337335], [-0.870482, 8.08681, 16.819594], [-2.632304, 9.743249, 17.373443], [-4.395931, 5.851283, 17.90694], [-2.630333, 6.428522, 0.332107], [-0.88146, 8.096525, 0.862346], [-2.637493, 9.756843, 1.432439], [-0.884233, 5.851128, 1.936959], [-2.640659, 7.577439, 2.548271], [-0.884353, 9.207658, 3.091001], [-6.147479, 5.333414, 3.62416], [-0.890751, 7.025367, 4.011317], [-2.730108, 7.392341, 13.094236], [-0.928903, 8.978322, 13.089946], [-2.779892, 10.767904, 11.923474], [-0.871746, 6.964276, 11.594605], [-2.619523, 8.612008, 11.057116], [-4.390291, 4.710081, 10.557632], [-2.606835, 6.438504, 9.861427], [-0.870092, 8.095739, 9.366108], [-2.634582, 9.746234, 8.804427], [-4.395217, 5.83332, 8.330186], [-2.629445, 7.575517, 7.664962], [-0.878486, 9.20614, 7.141215], [-6.150033, 5.315513, 6.609589], [-0.877698, 7.020122, 6.208257], [-2.641508, 8.59553, 5.116952], [-4.396734, 4.840584, 5.113688], [0.877471, 5.268209, 14.214227], [-4.413123, 7.072443, 14.833821], [0.835737, 3.074152, 15.151331], [-4.447746, 10.227953, 15.746767], [0.875655, 6.426362, 16.325812], [-4.40792, 8.104218, 16.907986], [0.860597, 4.179827, 17.422918], [2.617863, 5.844642, 17.943533], [-6.167273, 6.421548, 0.343878], [-4.392577, 8.099782, 0.898631], [0.868083, 4.203637, 1.453312], [-4.395689, 5.847946, 1.92077], [0.873132, 2.019352, 2.553918], [-4.397341, 9.207267, 3.105555], [0.865991, 5.33672, 3.64279], [-4.396112, 7.018723, 4.015474], [-6.115054, 7.398158, 13.094607], [-4.456564, 9.235332, 13.096373], [0.878129, 5.271733, 11.980322], [-4.412788, 7.079129, 11.35126], [0.833736, 3.073838, 11.041069], [-4.453692, 10.220167, 10.451854], [-6.189768, 6.429405, 9.846657], [-4.409753, 8.109744, 9.273341], [0.858059, 4.180674, 8.750304], [2.614833, 5.820022, 8.281779], [0.859694, 2.008839, 7.648284], [-4.391868, 9.20149, 7.094505], [0.867562, 5.31522, 6.581481], [-4.394618, 7.004722, 6.222589], [0.872036, 3.04246, 5.111167], [2.639585, 4.861751, 5.100698], [-2.509449, 5.206917, 14.255561], [2.634163, 6.953768, 14.613688], [-2.624104, 3.053552, 15.150659], [-0.840333, 4.708953, 15.750788], [-2.609997, 6.430091, 16.324317], [-0.889581, 2.515372, 16.837918], [-2.639469, 4.191698, 17.37437], [-0.876995, 5.858906, 17.942304], [0.870775, 6.426684, 0.3313], [-0.89672, 2.534853, 0.881616], [-2.644483, 4.204438, 1.432861], [2.622582, 5.843874, 1.940356], [0.867311, 7.574422, 2.552097], [-0.890111, 3.653373, 3.097361], [-2.646845, 5.335211, 3.624147], [-0.88481, 1.473403, 4.008292], [0.91503, 7.442732, 13.096169], [-0.795745, 3.644448, 13.09435], [-2.504458, 5.212434, 11.933125], [2.63285, 6.957921, 11.577132], [-2.626416, 3.054718, 11.041366], [-0.835786, 4.702929, 10.447733], [0.874705, 6.429904, 9.864875], [-0.889826, 2.517122, 9.347894], [-2.636139, 4.196008, 8.805456], [-0.87512, 5.84144, 8.284391], [0.868264, 7.568325, 7.673937], [-0.903075, 3.640637, 7.120269], [-2.64616, 5.328001, 6.609177], [-0.900892, 1.45821, 6.208523], [-2.64664, 3.042922, 5.107693], [-0.900631, 4.84911, 5.110947], [-4.405248, 5.673001, 13.090999]]}}, {"cell": "clean Σ5(100) twist boundary", "dft_version": "0.2.0", "k_mesh": [4, 4, 2], "energy_eV": -513145.8008726877, "stress_GPa": [[2.1205, -0.0032, 0.052], [-0.0032, 2.1253, -0.1039], [0.052, -0.1039, 0.7762]], "total_site_moment_bohr_magnetons": 195.7, "start_made_by": "relaxation in the learned potential PET-OMat", "start_angstrom": {"symbols": ["Co", "Co", "Co", "Co", "Co", "Co", "Co", "Co", "Co", "Co", "Co", "Co", "Co", "Co", "Co", "Co", "Co", "Co", "Co", "Co", "Co", "Co", "Co", "Co", "Co", "Co", "Co", "Co", "Co", "Co", "Co", "Co", "Co", "Co", "Co", "Co", "Co", "Co", "Co", "Co", "Co", "Co", "Co", "Co", "Co", "Co", "Co", "Co", "Co", "Co", "Co", "Co", "Co", "Co", "Co", "Co", "Co", "Co", "Co", "Co", "Co", "Co", "Co", "Co", "Co", "Co", "Co", "Co", "Co", "Co", "Co", "Co", "Co", "Co", "Co", "Co", "Co", "Co", "Co", "Co", "Co", "Co", "Co", "Co", "Co", "Co", "Co", "Co", "Co", "Co", "Co", "Co", "Co", "Co", "Co", "Co", "Co", "Co", "Co", "Co"], "cell": [[7.453895, -2.484632, 0.0], [2.484632, 7.453895, 0.0], [0.041411, -0.082821, 18.012229]], "positions": [[7.555285, 2.411191, 14.566749], [2.457577, 2.412761, 14.564645], [2.53662, 4.83325, 14.547994], [4.999454, 2.428413, 14.39701], [7.508661, -0.006897, 14.579157], [8.761604, 3.664341, 16.238944], [3.777966, 3.635213, 16.248772], [6.243269, 1.19243, 16.242713], [1.264661, 1.160509, 16.253542], [1.291151, 3.660859, 16.351185], [2.486001, 7.464932, 0.010518], [7.440442, 0.000803, 0.009139], [7.444361, 2.511895, 0.010707], [2.500426, 2.479785, 0.010321], [2.503322, 4.995065, 0.011922], [1.223394, 1.243916, 1.786878], [1.245772, 3.738006, 1.681547], [8.720062, 3.747938, 1.788441], [3.739682, 3.717143, 1.787354], [6.204811, 1.275381, 1.787699], [2.422438, 2.496818, 3.469056], [2.486878, 4.914631, 3.468794], [2.488417, 7.46432, 3.637353], [7.458682, 0.075435, 3.467399], [7.521989, 2.493816, 3.467871], [2.769241, 5.7717, 12.472725], [7.165768, -0.792041, 12.474829], [6.664953, 2.788164, 12.49148], [8.703415, 1.23207, 12.642464], [3.291428, 2.215989, 12.460317], [6.980185, 1.015601, 10.80053], [1.482067, 2.015431, 10.790702], [8.460918, 2.968712, 10.796761], [2.963584, 3.974241, 10.785932], [7.464391, -2.47404, 10.688289], [8.698516, 1.25148, 9.016727], [3.215246, 2.239615, 9.018106], [2.741839, 5.705359, 9.016538], [7.203685, -0.715155, 9.016925], [6.733015, 2.747258, 9.015323], [2.964139, 3.974005, 7.240367], [4.972838, 2.495453, 7.345698], [6.980726, 1.01503, 7.238804], [1.48323, 2.018467, 7.239891], [8.462793, 2.970995, 7.239546], [7.170519, -0.787765, 5.558189], [6.658802, 2.782363, 5.558451], [8.699477, 1.253781, 5.389892], [3.285895, 2.209428, 5.559846], [2.773953, 5.778308, 5.559375], [2.586021, -0.073441, 14.566749], [7.426841, 4.897393, 14.564645], [5.021252, -0.136013, 14.547994], [2.514822, 7.397676, 14.39701], [5.024029, 4.962367, 14.579157], [3.792341, 1.17971, 16.238944], [6.262598, -1.33405, 16.248772], [3.758637, 6.161694, 16.242713], [6.233924, 3.645141, 16.253542], [6.260415, 6.145491, 16.351185], [4.970633, 2.495669, 0.010518], [4.95581, 4.970066, 0.009139], [2.475097, 0.027263, 0.010707], [7.469689, 4.964416, 0.010321], [4.987954, 0.025801, 0.011922], [6.192657, 3.728548, 1.786878], [6.215035, 6.222638, 1.681547], [3.750799, 1.263307, 1.788441], [6.224313, -1.25212, 1.787354], [3.720179, 6.244645, 1.787699], [7.391701, 4.98145, 3.469056], [4.97151, -0.054632, 3.468794], [4.973049, 2.495057, 3.637353], [4.97405, 5.044698, 3.467399], [2.552725, 0.009185, 3.467871], [5.253872, 0.802436, 12.472725], [4.681136, 4.177223, 12.474829], [1.69569, 0.303532, 12.49148], [3.734152, -1.252562, 12.642464], [8.260691, 4.700621, 12.460317], [4.495553, 5.984865, 10.80053], [6.451331, 4.500063, 10.790702], [3.491655, 0.48408, 10.796761], [5.448216, -0.995022, 10.785932], [4.979759, 2.495223, 10.688289], [3.729253, -1.233151, 9.016727], [8.184509, 4.724247, 9.018106], [5.226471, 0.736095, 9.016538], [4.719053, 4.254109, 9.016925], [1.763752, 0.262626, 9.015323], [5.448771, -0.995259, 7.240367], [7.45747, -2.473811, 7.345698], [4.496095, 5.984294, 7.238804], [6.452494, 4.503098, 7.239891], [3.49353, 0.486364, 7.239546], [4.685887, 4.181498, 5.558189], [1.689539, 0.297731, 5.558451], [3.730213, -1.230851, 5.389892], [8.255159, 4.69406, 5.559846], [5.258585, 0.809045, 5.559375]]}, "relaxed_by_dft_angstrom": {"symbols": ["Co", "Co", "Co", "Co", "Co", "Co", "Co", "Co", "Co", "Co", "Co", "Co", "Co", "Co", "Co", "Co", "Co", "Co", "Co", "Co", "Co", "Co", "Co", "Co", "Co", "Co", "Co", "Co", "Co", "Co", "Co", "Co", "Co", "Co", "Co", "Co", "Co", "Co", "Co", "Co", "Co", "Co", "Co", "Co", "Co", "Co", "Co", "Co", "Co", "Co", "Co", "Co", "Co", "Co", "Co", "Co", "Co", "Co", "Co", "Co", "Co", "Co", "Co", "Co", "Co", "Co", "Co", "Co", "Co", "Co", "Co", "Co", "Co", "Co", "Co", "Co", "Co", "Co", "Co", "Co", "Co", "Co", "Co", "Co", "Co", "Co", "Co", "Co", "Co", "Co", "Co", "Co", "Co", "Co", "Co", "Co", "Co", "Co", "Co", "Co"], "cell": [[7.453895, -2.484632, 0.0], [2.484632, 7.453895, 0.0], [0.041411, -0.082821, 18.012229]], "positions": [[7.574829, 2.418711, 14.557733], [2.432145, 2.408647, 14.555177], [2.541164, 4.8124, 14.54188], [4.997622, 2.438359, 14.390403], [7.501468, 0.018266, 14.568661], [8.760157, 3.667073, 16.238679], [3.775393, 3.638, 16.252567], [6.242209, 1.196888, 16.241998], [1.262055, 1.164891, 16.256473], [1.288668, 3.663792, 16.35432], [2.48478, 7.466717, 0.010639], [7.432556, 0.006865, 0.010212], [7.447611, 2.520779, 0.010316], [2.496038, 2.474037, 0.010935], [2.510206, 4.99364, 0.011153], [1.222444, 1.245851, 1.785334], [1.245297, 3.739597, 1.678866], [8.720533, 3.748169, 1.787261], [3.738557, 3.717602, 1.785328], [6.205424, 1.27712, 1.787202], [2.399749, 2.491655, 3.476951], [2.492056, 4.89271, 3.477289], [2.486952, 7.46588, 3.64385], [7.45224, 0.099365, 3.477366], [7.544876, 2.500732, 3.477572], [2.786984, 5.782823, 12.481741], [7.147217, -0.809918, 12.484297], [6.650999, 2.804309, 12.497594], [8.710272, 1.224636, 12.649071], [3.307243, 2.195138, 12.470813], [6.981502, 1.012804, 10.800795], [1.482753, 2.0117, 10.786907], [8.463848, 2.965188, 10.797476], [2.965526, 3.969527, 10.783001], [7.465246, -2.477787, 10.685154], [8.699212, 1.249433, 9.016606], [3.215365, 2.22967, 9.017033], [2.750897, 5.702629, 9.016929], [7.196454, -0.715217, 9.016311], [6.736006, 2.75362, 9.016092], [2.965117, 3.972084, 7.241911], [4.973826, 2.494118, 7.348379], [6.981194, 1.015268, 7.239984], [1.482923, 2.017292, 7.241917], [8.464552, 2.970443, 7.240043], [7.152775, -0.802818, 5.550295], [6.644372, 2.799658, 5.549956], [8.699845, 1.251672, 5.383395], [3.301175, 2.189917, 5.549879], [2.793218, 5.792469, 5.549673], [2.605566, -0.06592, 14.557733], [7.401409, 4.893279, 14.555177], [5.025795, -0.156864, 14.54188], [2.51299, 7.407622, 14.390403], [5.016837, 4.987529, 14.568661], [3.790894, 1.182442, 16.238679], [6.260024, -1.331263, 16.252567], [3.757577, 6.166151, 16.241998], [6.231318, 3.649522, 16.256473], [6.257931, 6.148423, 16.35432], [4.969412, 2.497453, 0.010639], [4.947925, 4.976129, 0.010212], [2.478348, 0.036147, 0.010316], [7.465301, 4.958669, 0.010935], [4.994838, 0.024376, 0.011153], [6.191707, 3.730483, 1.785334], [6.21456, 6.224229, 1.678866], [3.751269, 1.263538, 1.787261], [6.223189, -1.251661, 1.785328], [3.720792, 6.246383, 1.787202], [7.369012, 4.976286, 3.476951], [4.976688, -0.076554, 3.477289], [4.971583, 2.496616, 3.64385], [4.967609, 5.068629, 3.477366], [2.575613, 0.016101, 3.477572], [5.271616, 0.813559, 12.481741], [4.662586, 4.159346, 12.484297], [1.681735, 0.319677, 12.497594], [3.741009, -1.259995, 12.649071], [8.276506, 4.679769, 12.470813], [4.49687, 5.982068, 10.800795], [6.452016, 4.496331, 10.786907], [3.494584, 0.480557, 10.797476], [5.450158, -0.999736, 10.783001], [4.980614, 2.491477, 10.685154], [3.729948, -1.235199, 9.016606], [8.184628, 4.714302, 9.017033], [5.235528, 0.733366, 9.016929], [4.711823, 4.254047, 9.016311], [1.766742, 0.268989, 9.016092], [5.449749, -0.99718, 7.241911], [7.458458, -2.475146, 7.348379], [4.496562, 5.984532, 7.239984], [6.452186, 4.501924, 7.241917], [3.495288, 0.485811, 7.240043], [4.668143, 4.166445, 5.550295], [1.675108, 0.315026, 5.549956], [3.730581, -1.232959, 5.383395], [8.270438, 4.674549, 5.549879], [5.27785, 0.823206, 5.549673]]}}, {"cell": "Σ5(100) twist boundary with one Si", "site": "in place of one Co, 0.1 Å from site 3, 10 neighbours at 2.32–2.57 Å and the next at 3.36", "energy_from_the_grain_eV": -0.231, "dft_version": "0.2.0", "k_mesh": [4, 4, 2], "energy_eV": -508654.0639554254, "stress_GPa": [[2.157, -0.0605, 0.0723], [-0.0605, 2.227, 0.0391], [0.0723, 0.0391, 0.6182]], "total_site_moment_bohr_magnetons": 192.9, "start_made_by": "relaxation in the learned potential PET-OMat", "start_angstrom": {"symbols": ["Co", "Co", "Co", "Co", "Co", "Co", "Co", "Co", "Co", "Co", "Co", "Co", "Co", "Co", "Co", "Co", "Co", "Co", "Co", "Co", "Co", "Co", "Co", "Co", "Co", "Co", "Co", "Co", "Co", "Co", "Co", "Co", "Co", "Co", "Co", "Co", "Co", "Co", "Co", "Co", "Co", "Co", "Co", "Co", "Co", "Co", "Co", "Co", "Co", "Co", "Si", "Co", "Co", "Co", "Co", "Co", "Co", "Co", "Co", "Co", "Co", "Co", "Co", "Co", "Co", "Co", "Co", "Co", "Co", "Co", "Co", "Co", "Co", "Co", "Co", "Co", "Co", "Co", "Co", "Co", "Co", "Co", "Co", "Co", "Co", "Co", "Co", "Co", "Co", "Co", "Co", "Co", "Co", "Co", "Co", "Co", "Co", "Co", "Co", "Co"], "cell": [[7.453895, -2.484632, 0.0], [2.484632, 7.453895, 0.0], [0.041411, -0.082821, 18.012229]], "positions": [[7.594139, 2.330892, 14.563951], [2.465138, 2.285629, 14.54646], [2.60342, 4.69274, 14.495595], [5.016282, 2.408265, 14.40013], [7.549233, -0.072626, 14.594551], [8.799203, 3.57337, 16.227269], [3.806435, 3.548303, 16.263043], [6.277394, 1.110399, 16.238858], [1.289385, 1.078486, 16.29246], [1.341224, 3.581729, 16.342015], [2.512647, 7.375257, 0.015981], [7.478294, -0.074516, 0.007583], [7.490844, 2.43132, 0.012443], [2.534423, 2.388716, 0.01277], [2.552166, 4.915464, 0.006852], [1.259216, 1.157001, 1.76696], [1.29215, 3.661809, 1.687601], [8.757879, 3.658352, 1.805717], [3.771531, 3.636165, 1.779055], [6.235135, 1.194819, 1.798007], [2.427521, 2.399413, 3.480322], [2.547917, 4.810711, 3.514887], [2.496761, 7.413785, 3.642374], [7.508402, 0.010258, 3.452299], [7.56256, 2.412682, 3.475196], [2.72238, 5.851436, 12.482035], [7.09232, -0.712668, 12.483013], [6.631383, 2.921366, 12.540724], [8.670378, 1.270851, 12.641147], [3.278762, 2.327881, 12.44265], [6.943954, 1.107282, 10.813264], [1.448245, 2.087649, 10.792519], [8.419159, 3.059679, 10.808403], [2.922322, 4.066284, 10.761883], [7.451087, -2.379862, 10.715518], [8.656883, 1.340031, 9.022252], [3.186076, 2.317574, 9.023857], [2.713562, 5.804698, 9.024514], [7.161531, -0.625198, 9.025235], [6.704885, 2.847022, 9.020922], [2.92708, 4.065568, 7.268984], [4.952624, 2.588715, 7.350652], [6.943306, 1.107799, 7.233585], [1.447469, 2.102407, 7.25643], [8.425783, 3.059883, 7.237023], [7.107177, -0.716592, 5.5573], [6.620845, 2.908423, 5.517027], [8.669199, 1.301416, 5.39187], [3.273275, 2.300288, 5.579619], [2.74736, 5.869222, 5.554952], [2.621368, -0.161391, 14.602811], [7.4518, 4.796465, 14.561807], [5.103715, -0.23713, 14.49989], [2.516013, 7.345218, 14.398942], [5.080489, 4.885753, 14.593476], [3.839279, 1.097134, 16.227797], [6.294333, -1.411893, 16.266951], [3.780998, 6.05918, 16.241842], [6.269867, 3.562541, 16.280787], [6.315185, 6.062481, 16.351933], [4.997025, 2.40121, 0.005888], [4.986686, 4.894872, 0.012308], [2.519623, -0.055208, 0.016873], [7.498128, 4.87717, 0.008482], [5.035792, -0.056789, 0.01594], [6.230374, 3.645027, 1.768164], [6.262597, 6.148444, 1.687078], [3.786423, 1.176204, 1.804321], [6.255549, -1.33219, 1.779908], [3.753036, 6.159455, 1.796146], [7.396987, 4.883965, 3.479256], [5.032863, -0.158247, 3.516296], [4.981517, 2.444986, 3.6419], [5.023711, 4.979446, 3.454622], [2.593542, -0.071839, 3.475228], [5.232016, 0.902605, 12.483308], [4.619641, 4.257996, 12.477639], [1.668075, 0.436561, 12.572006], [3.686467, -1.188364, 12.673825], [8.241212, 4.797747, 12.45239], [4.454223, 6.084986, 10.826297], [6.414845, 4.595893, 10.791692], [3.454142, 0.575108, 10.818223], [5.404463, -0.902131, 10.7758], [4.962959, 2.590837, 10.694124], [3.686997, -1.140212, 9.024054], [8.156014, 4.807375, 9.025114], [5.199446, 0.830005, 9.023277], [4.676794, 4.35148, 9.024572], [1.734435, 0.359086, 9.022757], [5.412322, -0.903914, 7.266717], [7.436923, -2.380991, 7.348483], [4.458158, 6.07783, 7.231868], [6.417379, 4.589098, 7.257502], [3.456236, 0.574092, 7.234957], [4.621719, 4.251837, 5.558977], [1.651236, 0.422546, 5.516131], [3.699551, -1.18457, 5.390909], [8.242788, 4.785164, 5.578682], [5.233032, 0.901328, 5.555367]]}, "relaxed_by_dft_angstrom": {"symbols": ["Co", "Co", "Co", "Co", "Co", "Co", "Co", "Co", "Co", "Co", "Co", "Co", "Co", "Co", "Co", "Co", "Co", "Co", "Co", "Co", "Co", "Co", "Co", "Co", "Co", "Co", "Co", "Co", "Co", "Co", "Co", "Co", "Co", "Co", "Co", "Co", "Co", "Co", "Co", "Co", "Co", "Co", "Co", "Co", "Co", "Co", "Co", "Co", "Co", "Co", "Si", "Co", "Co", "Co", "Co", "Co", "Co", "Co", "Co", "Co", "Co", "Co", "Co", "Co", "Co", "Co", "Co", "Co", "Co", "Co", "Co", "Co", "Co", "Co", "Co", "Co", "Co", "Co", "Co", "Co", "Co", "Co", "Co", "Co", "Co", "Co", "Co", "Co", "Co", "Co", "Co", "Co", "Co", "Co", "Co", "Co", "Co", "Co", "Co", "Co"], "cell": [[7.453895, -2.484632, 0.0], [2.484632, 7.453895, 0.0], [0.041411, -0.082821, 18.012229]], "positions": [[7.580376, 2.351908, 14.573476], [2.44059, 2.274934, 14.543797], [2.596232, 4.712439, 14.501763], [5.004662, 2.421599, 14.397958], [7.529569, -0.043914, 14.588999], [8.791781, 3.595096, 16.225619], [3.796073, 3.564133, 16.260615], [6.263262, 1.12929, 16.243434], [1.275016, 1.101332, 16.305646], [1.32617, 3.597998, 16.345244], [2.499553, 7.393168, 0.021125], [7.468532, -0.057739, 0.01124], [7.482288, 2.446069, 0.011478], [2.528389, 2.408033, 0.016531], [2.539334, 4.930115, 0.010483], [1.248901, 1.175493, 1.770373], [1.281041, 3.678527, 1.687426], [8.747501, 3.676077, 1.808311], [3.761835, 3.652151, 1.781338], [6.227726, 1.213091, 1.797785], [2.419217, 2.410554, 3.486556], [2.537722, 4.827496, 3.508187], [2.494872, 7.434224, 3.64684], [7.49666, 0.027483, 3.456315], [7.551013, 2.426524, 3.471266], [2.736572, 5.835163, 12.472327], [7.105678, -0.73537, 12.487344], [6.637543, 2.895521, 12.531821], [8.676568, 1.259891, 12.645664], [3.286794, 2.322564, 12.441485], [6.947949, 1.089209, 10.813784], [1.454399, 2.076079, 10.789218], [8.432139, 3.036735, 10.80747], [2.93501, 4.047878, 10.761016], [7.455917, -2.398782, 10.702076], [8.6678, 1.319519, 9.019739], [3.198011, 2.304405, 9.02065], [2.719861, 5.786992, 9.019604], [7.17118, -0.638169, 9.022869], [6.713721, 2.828376, 9.018822], [2.937095, 4.047626, 7.266279], [4.95982, 2.570581, 7.348643], [6.952108, 1.088698, 7.228836], [1.456969, 2.086905, 7.255371], [8.434952, 3.042264, 7.234506], [7.116272, -0.728327, 5.554191], [6.630991, 2.888643, 5.525513], [8.682102, 1.28601, 5.388544], [3.279452, 2.286851, 5.578213], [2.749945, 5.851737, 5.559492], [2.611383, -0.147798, 14.611865], [7.448909, 4.818257, 14.55482], [5.070678, -0.209165, 14.5141], [2.534881, 7.365916, 14.397846], [5.079696, 4.910848, 14.596857], [3.823166, 1.114802, 16.237963], [6.284673, -1.39493, 16.271402], [3.773047, 6.073241, 16.255545], [6.26144, 3.580527, 16.280477], [6.30545, 6.075503, 16.363236], [4.987856, 2.423077, 0.009729], [4.980664, 4.906347, 0.015678], [2.509608, -0.04301, 0.024772], [7.49279, 4.89475, 0.01045], [5.02432, -0.038097, 0.019182], [6.221545, 3.663775, 1.770016], [6.252318, 6.163835, 1.688189], [3.775896, 1.193779, 1.806896], [6.245918, -1.3162, 1.780943], [3.745226, 6.176882, 1.79611], [7.391426, 4.897727, 3.486855], [5.022298, -0.138807, 3.508763], [4.979655, 2.466347, 3.646193], [5.015771, 4.994533, 3.457958], [2.580505, -0.060165, 3.471098], [5.22937, 0.879483, 12.475722], [4.637943, 4.254025, 12.478673], [1.685952, 0.413787, 12.554303], [3.717047, -1.208842, 12.665442], [8.249586, 4.771369, 12.449266], [4.467459, 6.066368, 10.815011], [6.427584, 4.574406, 10.783566], [3.46764, 0.562057, 10.812262], [5.418378, -0.922761, 10.770589], [4.969948, 2.576228, 10.68804], [3.699334, -1.161209, 9.019746], [8.168373, 4.789979, 9.023421], [5.206541, 0.815229, 9.019313], [4.686926, 4.335395, 9.019218], [1.744881, 0.343252, 9.01962], [5.422245, -0.922501, 7.265101], [7.44368, -2.398643, 7.348712], [4.467002, 6.060662, 7.229388], [6.42496, 4.572406, 7.256266], [3.465575, 0.557802, 7.234302], [4.630665, 4.241569, 5.555386], [1.661779, 0.403864, 5.526011], [3.713255, -1.199775, 5.389707], [8.248596, 4.77036, 5.579426], [5.233311, 0.882271, 5.560357]]}}, {"cell": "Σ5(100) twist boundary with one Si", "site": "in place of one Co, 0.0 Å from site 5, 12 neighbours at 2.55–2.56 Å and the next at 3.48", "energy_from_the_grain_eV": 0.004, "dft_version": "0.2.0", "k_mesh": [4, 4, 2], "energy_eV": -508653.8292051078, "stress_GPa": [[2.1162, -0.004, 0.0492], [-0.004, 2.1216, -0.0858], [0.0492, -0.0858, 0.7235]], "total_site_moment_bohr_magnetons": 193.03, "start_made_by": "relaxation in the learned potential PET-OMat", "start_angstrom": {"symbols": ["Co", "Co", "Co", "Co", "Co", "Co", "Co", "Co", "Co", "Co", "Co", "Co", "Co", "Co", "Co", "Co", "Co", "Co", "Co", "Co", "Co", "Co", "Si", "Co", "Co", "Co", "Co", "Co", "Co", "Co", "Co", "Co", "Co", "Co", "Co", "Co", "Co", "Co", "Co", "Co", "Co", "Co", "Co", "Co", "Co", "Co", "Co", "Co", "Co", "Co", "Co", "Co", "Co", "Co", "Co", "Co", "Co", "Co", "Co", "Co", "Co", "Co", "Co", "Co", "Co", "Co", "Co", "Co", "Co", "Co", "Co", "Co", "Co", "Co", "Co", "Co", "Co", "Co", "Co", "Co", "Co", "Co", "Co", "Co", "Co", "Co", "Co", "Co", "Co", "Co", "Co", "Co", "Co", "Co", "Co", "Co", "Co", "Co", "Co", "Co"], "cell": [[7.453895, -2.484632, 0.0], [2.484632, 7.453895, 0.0], [0.041411, -0.082821, 18.012229]], "positions": [[7.577128, 2.421748, 14.565209], [2.434455, 2.409136, 14.562881], [2.545428, 4.812124, 14.545501], [4.999112, 2.440846, 14.39774], [7.50399, 0.021354, 14.574253], [8.764015, 3.669874, 16.244953], [3.779425, 3.641777, 16.261061], [6.243286, 1.197451, 16.249743], [1.262494, 1.165639, 16.264099], [1.291293, 3.666296, 16.362155], [2.486371, 7.468564, 0.019383], [7.435497, 0.010442, 0.017444], [7.457169, 2.530823, 0.024935], [2.490464, 2.468655, 0.02533], [2.511089, 4.995183, 0.018723], [1.231973, 1.254398, 1.798697], [1.247084, 3.741782, 1.682197], [8.714784, 3.743252, 1.802807], [3.741008, 3.722075, 1.787868], [6.206729, 1.277036, 1.790889], [2.41337, 2.515337, 3.472493], [2.493161, 4.886438, 3.492898], [2.486556, 7.466303, 3.651933], [7.456601, 0.107271, 3.492763], [7.534785, 2.480272, 3.474236], [2.784685, 5.786765, 12.484536], [7.147162, -0.80528, 12.48808], [6.650601, 2.807965, 12.503893], [8.709015, 1.22836, 12.653782], [3.305953, 2.200853, 12.475607], [6.979667, 1.017708, 10.802815], [1.482178, 2.016828, 10.790103], [8.462098, 2.968682, 10.800738], [2.965765, 3.973789, 10.784673], [7.464414, -2.472784, 10.688419], [8.698164, 1.254943, 9.017098], [3.21544, 2.235291, 9.018788], [2.750322, 5.706288, 9.020905], [7.195049, -0.708671, 9.020251], [6.734351, 2.758805, 9.017908], [2.965181, 3.98974, 7.231563], [4.97369, 2.499182, 7.348861], [6.980411, 1.008954, 7.229586], [1.485022, 2.025584, 7.244372], [8.461435, 2.972899, 7.241106], [7.154402, -0.799198, 5.552277], [6.642995, 2.797361, 5.547673], [8.700291, 1.256438, 5.389903], [3.302301, 2.203461, 5.54859], [2.792367, 5.799983, 5.549918], [2.607349, -0.065655, 14.563905], [7.404435, 4.896762, 14.561288], [5.027134, -0.153383, 14.549562], [2.515018, 7.410041, 14.394358], [5.022031, 4.987229, 14.57716], [3.790371, 1.185446, 16.246777], [6.263329, -1.329788, 16.259688], [3.759403, 6.168413, 16.248226], [6.236169, 3.650414, 16.265688], [6.260503, 6.150941, 16.363487], [4.971198, 2.499428, 0.018116], [4.942259, 4.985989, 0.024804], [2.481467, 0.037458, 0.017406], [7.466545, 4.962084, 0.018659], [5.005124, 0.019175, 0.026237], [6.194976, 3.73175, 1.787946], [6.216364, 6.226883, 1.682862], [3.750968, 1.266051, 1.790668], [6.218662, -1.243151, 1.800253], [3.729613, 6.241723, 1.80197], [7.361136, 4.977951, 3.493764], [4.957246, -0.063512, 3.474177], [4.972095, 2.49988, 3.642226], [4.989862, 5.059791, 3.473269], [2.585373, 0.01766, 3.49411], [5.269999, 0.816608, 12.486928], [4.661428, 4.165346, 12.489759], [1.683091, 0.323315, 12.502131], [3.740651, -1.255957, 12.6544], [8.274213, 4.684192, 12.473814], [4.497261, 5.986532, 10.804033], [6.450475, 4.499337, 10.789035], [3.494483, 0.486589, 10.799242], [5.448499, -0.99475, 10.786225], [4.979763, 2.496616, 10.6896], [3.729167, -1.229661, 9.017432], [8.182386, 4.719076, 9.020804], [5.234398, 0.739613, 9.018757], [4.711228, 4.258605, 9.018383], [1.767578, 0.274728, 9.020054], [5.446389, -0.989021, 7.243644], [7.45858, -2.470272, 7.363923], [4.498622, 5.987093, 7.24207], [6.463727, 4.506573, 7.232466], [3.482246, 0.491016, 7.22977], [4.67667, 4.169711, 5.548887], [1.672754, 0.319132, 5.550928], [3.729846, -1.228091, 5.390346], [8.273183, 4.681738, 5.551977], [5.268705, 0.83012, 5.548197]]}, "relaxed_by_dft_angstrom": {"symbols": ["Co", "Co", "Co", "Co", "Co", "Co", "Co", "Co", "Co", "Co", "Co", "Co", "Co", "Co", "Co", "Co", "Co", "Co", "Co", "Co", "Co", "Co", "Si", "Co", "Co", "Co", "Co", "Co", "Co", "Co", "Co", "Co", "Co", "Co", "Co", "Co", "Co", "Co", "Co", "Co", "Co", "Co", "Co", "Co", "Co", "Co", "Co", "Co", "Co", "Co", "Co", "Co", "Co", "Co", "Co", "Co", "Co", "Co", "Co", "Co", "Co", "Co", "Co", "Co", "Co", "Co", "Co", "Co", "Co", "Co", "Co", "Co", "Co", "Co", "Co", "Co", "Co", "Co", "Co", "Co", "Co", "Co", "Co", "Co", "Co", "Co", "Co", "Co", "Co", "Co", "Co", "Co", "Co", "Co", "Co", "Co", "Co", "Co", "Co", "Co"], "cell": [[7.453895, -2.484632, 0.0], [2.484632, 7.453895, 0.0], [0.041411, -0.082821, 18.012229]], "positions": [[7.56853, 2.420358, 14.569121], [2.439994, 2.413227, 14.562449], [2.542478, 4.823265, 14.547457], [4.999117, 2.436506, 14.394179], [7.501648, 0.018226, 14.575936], [8.763245, 3.670341, 16.245624], [3.777641, 3.644004, 16.259333], [6.242506, 1.196979, 16.253328], [1.261136, 1.169149, 16.261506], [1.290485, 3.667035, 16.358926], [2.485803, 7.471186, 0.003285], [7.43604, 0.014928, 0.014533], [7.456035, 2.528151, 0.021756], [2.490082, 2.475037, 0.02195], [2.508825, 4.993343, 0.016453], [1.229632, 1.260267, 1.787544], [1.246224, 3.743699, 1.683695], [8.715361, 3.742551, 1.78931], [3.742603, 3.728568, 1.792751], [6.203577, 1.274741, 1.793445], [2.407574, 2.527623, 3.471166], [2.508535, 4.921869, 3.489258], [2.489142, 7.467983, 3.65915], [7.437318, 0.079147, 3.489442], [7.538516, 2.474301, 3.47138], [2.78255, 5.782615, 12.480862], [7.151324, -0.802214, 12.487942], [6.656926, 2.805566, 12.502429], [8.707798, 1.232263, 12.656316], [3.303973, 2.199022, 12.473949], [6.981633, 1.018575, 10.803477], [1.483965, 2.014455, 10.793069], [8.462659, 2.970099, 10.799032], [2.966012, 3.970445, 10.78684], [7.465544, -2.473566, 10.689745], [8.700078, 1.251901, 9.019029], [3.21994, 2.234098, 9.020037], [2.749471, 5.704892, 9.022339], [7.199142, -0.711358, 9.021827], [6.731465, 2.754975, 9.018324], [2.963982, 3.978224, 7.237792], [4.973999, 2.496986, 7.340865], [6.983492, 1.013623, 7.235313], [1.489084, 2.016669, 7.246419], [8.459222, 2.976161, 7.246799], [7.180187, -0.794108, 5.564489], [6.650294, 2.808116, 5.546205], [8.700337, 1.256008, 5.385336], [3.296335, 2.185874, 5.545296], [2.766742, 5.787152, 5.566377], [2.602679, -0.061676, 14.566028], [7.407587, 4.895347, 14.560461], [5.025731, -0.144991, 14.54963], [2.514636, 7.406216, 14.39186], [5.019097, 4.985471, 14.57849], [3.789413, 1.187264, 16.24856], [6.260664, -1.330157, 16.256757], [3.75934, 6.171742, 16.249535], [6.23482, 3.652042, 16.264838], [6.259572, 6.151834, 16.358814], [4.970347, 2.501858, 0.021712], [4.945632, 4.987187, 0.020942], [2.483524, 0.03809, 0.015075], [7.462052, 4.965383, 0.015636], [4.998862, 0.020824, 0.023043], [6.199383, 3.732157, 1.792172], [6.215221, 6.228414, 1.683744], [3.745316, 1.271084, 1.79391], [6.214238, -1.24107, 1.788013], [3.731706, 6.244444, 1.788887], [7.394677, 4.965719, 3.489004], [4.94625, -0.064338, 3.470921], [4.974052, 2.499862, 3.645202], [4.999732, 5.066237, 3.471686], [2.551282, 0.036705, 3.489351], [5.270372, 0.813275, 12.483232], [4.663276, 4.167448, 12.490233], [1.687188, 0.317401, 12.500351], [3.738378, -1.253255, 12.656131], [8.27367, 4.686731, 12.472048], [4.496247, 5.984312, 10.803783], [6.449615, 4.499839, 10.792525], [3.496896, 0.48457, 10.798963], [5.451424, -0.99525, 10.787474], [4.980969, 2.495563, 10.694157], [3.730832, -1.232568, 9.019045], [8.183964, 4.719339, 9.022958], [5.234635, 0.740786, 9.019593], [4.713998, 4.2524, 9.01909], [1.767627, 0.269915, 9.021066], [5.453805, -0.989082, 7.247661], [7.458605, -2.472361, 7.368675], [4.494227, 5.981041, 7.245757], [6.456537, 4.506386, 7.236708], [3.49208, 0.486751, 7.236304], [4.66196, 4.174336, 5.54545], [1.683276, 0.289494, 5.566075], [3.732035, -1.228933, 5.385144], [8.264059, 4.702985, 5.565057], [5.284509, 0.820067, 5.546207]]}}, {"cell": "Σ5(100) twist boundary with one Si", "site": "in place of one Co, 0.0 Å from site 5, 12 neighbours at 2.47–2.68 Å and the next at 3.41", "energy_from_the_grain_eV": 0.012, "dft_version": "0.2.0", "k_mesh": [4, 4, 2], "energy_eV": -508653.8214558882, "stress_GPa": [[2.1309, -0.0292, -0.0205], [-0.0292, 2.1754, 0.0133], [-0.0205, 0.0133, 0.7107]], "total_site_moment_bohr_magnetons": 193.04, "start_made_by": "relaxation in the learned potential PET-OMat", "start_angstrom": {"symbols": ["Co", "Co", "Co", "Co", "Co", "Co", "Co", "Co", "Co", "Co", "Co", "Co", "Co", "Co", "Co", "Co", "Co", "Co", "Co", "Co", "Co", "Co", "Co", "Co", "Co", "Co", "Co", "Co", "Co", "Co", "Co", "Co", "Co", "Co", "Co", "Co", "Co", "Co", "Co", "Co", "Co", "Co", "Co", "Co", "Co", "Co", "Co", "Co", "Co", "Co", "Co", "Co", "Co", "Si", "Co", "Co", "Co", "Co", "Co", "Co", "Co", "Co", "Co", "Co", "Co", "Co", "Co", "Co", "Co", "Co", "Co", "Co", "Co", "Co", "Co", "Co", "Co", "Co", "Co", "Co", "Co", "Co", "Co", "Co", "Co", "Co", "Co", "Co", "Co", "Co", "Co", "Co", "Co", "Co", "Co", "Co", "Co", "Co", "Co", "Co"], "cell": [[7.453895, -2.484632, 0.0], [2.484632, 7.453895, 0.0], [0.041411, -0.082821, 18.012229]], "positions": [[7.584051, 2.34283, 14.570178], [2.470413, 2.370423, 14.572119], [2.589973, 4.742608, 14.514598], [5.01082, 2.409966, 14.403731], [7.553404, -0.041112, 14.568961], [8.787761, 3.605724, 16.218893], [3.807604, 3.590031, 16.268709], [6.274429, 1.140179, 16.238213], [1.305453, 1.117022, 16.272836], [1.32799, 3.617242, 16.356367], [2.51378, 7.41315, 0.013438], [7.466564, -0.038622, 0.012886], [7.489952, 2.475852, 0.003993], [2.522617, 2.415487, 0.008193], [2.541462, 4.944748, 0.01413], [1.254057, 1.191845, 1.77554], [1.284117, 3.695525, 1.682759], [8.752634, 3.695879, 1.799818], [3.770044, 3.67091, 1.780768], [6.234342, 1.222835, 1.795316], [2.427828, 2.437432, 3.475858], [2.536664, 4.841775, 3.503719], [2.498051, 7.433895, 3.646429], [7.500103, 0.043217, 3.462459], [7.564287, 2.447371, 3.478028], [2.740107, 5.83314, 12.497942], [7.099485, -0.739782, 12.475867], [6.632702, 2.862139, 12.531977], [8.685032, 1.253882, 12.646983], [3.280823, 2.273912, 12.466029], [6.947956, 1.065707, 10.821443], [1.454594, 2.067866, 10.789363], [8.43034, 3.019182, 10.810718], [2.933505, 4.042355, 10.79273], [7.444169, -2.416168, 10.689397], [8.66644, 1.308083, 9.026205], [3.188577, 2.286384, 9.025935], [2.720922, 5.763938, 9.0242], [7.16603, -0.654615, 9.023112], [6.706967, 2.811418, 9.023573], [2.934793, 4.031028, 7.262004], [4.952345, 2.555959, 7.353116], [6.948121, 1.074676, 7.238244], [1.451825, 2.072914, 7.253297], [8.43175, 3.02519, 7.241251], [7.112344, -0.747287, 5.554629], [6.622378, 2.868262, 5.529755], [8.675522, 1.282296, 5.389276], [3.276754, 2.260854, 5.57216], [2.754594, 5.842995, 5.557249], [2.636806, -0.116481, 14.560075], [7.418346, 4.838244, 14.542585], [5.045378, -0.191993, 14.529182], [2.519573, 7.368208, 14.395693], [5.076723, 4.926837, 14.59406], [3.824371, 1.130522, 16.239673], [6.286796, -1.375082, 16.243465], [3.796645, 6.105307, 16.239117], [6.265544, 3.596489, 16.273725], [6.300287, 6.102562, 16.356185], [5.001778, 2.442636, 0.014054], [4.975746, 4.937188, 0.006979], [2.517011, -0.018005, 0.015368], [7.499746, 4.908294, 0.011573], [5.038435, -0.032207, 0.005232], [6.22681, 3.675738, 1.773574], [6.256205, 6.17979, 1.683496], [3.782195, 1.211477, 1.798746], [6.253877, -1.301765, 1.782878], [3.749641, 6.195936, 1.795933], [7.393777, 4.921317, 3.479624], [5.023393, -0.126815, 3.503906], [4.983915, 2.464103, 3.643818], [5.013209, 5.011221, 3.459164], [2.59727, -0.037496, 3.479576], [5.223052, 0.864403, 12.485942], [4.63669, 4.214103, 12.494015], [1.648774, 0.388403, 12.543707], [3.716831, -1.225778, 12.646792], [8.251025, 4.755407, 12.454444], [4.462394, 6.039566, 10.825349], [6.430973, 4.548386, 10.799565], [3.443103, 0.536648, 10.825652], [5.409739, -0.935757, 10.769387], [4.95735, 2.551559, 10.698987], [3.691392, -1.177506, 9.026742], [8.157662, 4.770167, 9.023579], [5.201903, 0.796638, 9.023938], [4.680186, 4.313733, 9.026254], [1.739067, 0.325711, 9.023401], [5.416199, -0.937802, 7.262358], [7.437929, -2.414106, 7.352543], [4.46493, 6.043136, 7.234999], [6.420474, 4.555578, 7.254838], [3.461388, 0.542726, 7.242696], [4.630564, 4.220928, 5.552422], [1.652283, 0.385399, 5.529561], [3.706343, -1.201598, 5.389633], [8.246142, 4.744548, 5.574305], [5.237781, 0.874634, 5.557991]]}, "relaxed_by_dft_angstrom": {"symbols": ["Co", "Co", "Co", "Co", "Co", "Co", "Co", "Co", "Co", "Co", "Co", "Co", "Co", "Co", "Co", "Co", "Co", "Co", "Co", "Co", "Co", "Co", "Co", "Co", "Co", "Co", "Co", "Co", "Co", "Co", "Co", "Co", "Co", "Co", "Co", "Co", "Co", "Co", "Co", "Co", "Co", "Co", "Co", "Co", "Co", "Co", "Co", "Co", "Co", "Co", "Co", "Co", "Co", "Si", "Co", "Co", "Co", "Co", "Co", "Co", "Co", "Co", "Co", "Co", "Co", "Co", "Co", "Co", "Co", "Co", "Co", "Co", "Co", "Co", "Co", "Co", "Co", "Co", "Co", "Co", "Co", "Co", "Co", "Co", "Co", "Co", "Co", "Co", "Co", "Co", "Co", "Co", "Co", "Co", "Co", "Co", "Co", "Co", "Co", "Co"], "cell": [[7.453895, -2.484632, 0.0], [2.484632, 7.453895, 0.0], [0.041411, -0.082821, 18.012229]], "positions": [[7.581789, 2.342544, 14.576489], [2.467771, 2.390542, 14.573307], [2.595457, 4.785539, 14.520237], [5.010072, 2.417943, 14.402327], [7.538033, -0.057541, 14.571188], [8.781616, 3.60994, 16.237632], [3.80495, 3.603458, 16.264515], [6.268421, 1.143482, 16.236733], [1.298247, 1.129314, 16.279479], [1.323087, 3.623812, 16.359691], [2.50851, 7.423832, 0.026056], [7.462395, -0.027953, 0.013326], [7.483742, 2.478922, 0.00848], [2.520108, 2.427102, 0.010781], [2.535508, 4.95088, 0.017671], [1.246818, 1.204221, 1.776901], [1.277364, 3.703172, 1.684187], [8.748807, 3.705093, 1.801676], [3.764646, 3.680469, 1.780631], [6.228567, 1.233439, 1.794631], [2.4242, 2.447314, 3.479276], [2.532954, 4.854813, 3.500153], [2.496201, 7.446689, 3.65008], [7.491469, 0.051945, 3.464563], [7.554853, 2.455047, 3.475032], [2.731829, 5.822593, 12.482752], [7.119791, -0.745131, 12.473901], [6.641506, 2.862431, 12.530602], [8.696179, 1.248428, 12.650961], [3.282215, 2.253553, 12.470109], [6.956149, 1.061036, 10.820476], [1.461478, 2.05824, 10.782996], [8.435323, 3.015752, 10.806114], [2.939845, 4.026125, 10.786252], [7.445806, -2.422079, 10.677938], [8.672064, 1.297302, 9.022882], [3.197758, 2.278451, 9.023684], [2.723817, 5.755115, 9.021272], [7.172645, -0.661906, 9.019112], [6.710281, 2.799951, 9.022273], [2.940292, 4.018169, 7.26069], [4.956614, 2.545074, 7.34816], [6.954377, 1.065583, 7.2348], [1.458274, 2.062051, 7.251731], [8.437311, 3.016223, 7.240593], [7.120515, -0.754095, 5.553934], [6.630725, 2.85638, 5.535948], [8.685037, 1.273513, 5.387578], [3.279118, 2.249507, 5.570872], [2.75409, 5.830712, 5.561701], [2.599049, -0.093304, 14.559983], [7.43568, 4.827695, 14.547543], [5.03768, -0.190538, 14.533285], [2.507767, 7.366886, 14.397278], [5.078091, 4.938897, 14.594082], [3.814629, 1.140936, 16.234145], [6.280469, -1.371896, 16.252305], [3.794739, 6.11507, 16.254169], [6.262078, 3.602099, 16.273078], [6.293347, 6.111402, 16.355686], [4.994368, 2.453746, 0.010561], [4.974892, 4.946534, 0.010132], [2.513921, -0.009428, 0.016678], [7.492749, 4.9189, 0.012919], [5.028271, -0.021656, 0.008745], [6.221399, 3.687344, 1.774149], [6.248245, 6.189128, 1.684766], [3.776253, 1.221868, 1.799289], [6.246803, -1.293369, 1.783075], [3.7451, 6.208561, 1.797076], [7.392524, 4.929029, 3.481984], [5.016058, -0.113328, 3.498533], [4.980846, 2.476998, 3.648121], [5.009198, 5.020388, 3.461231], [2.588017, -0.02666, 3.478275], [5.235027, 0.852278, 12.483312], [4.628474, 4.212136, 12.499492], [1.660763, 0.369779, 12.524759], [3.718364, -1.230906, 12.650667], [8.251793, 4.76202, 12.452045], [4.463859, 6.031104, 10.818849], [6.430232, 4.543128, 10.79816], [3.455507, 0.527582, 10.817006], [5.419316, -0.944194, 10.768533], [4.962155, 2.542084, 10.699709], [3.698355, -1.188972, 9.023053], [8.16288, 4.763086, 9.020554], [5.206429, 0.789752, 9.022046], [4.688184, 4.303025, 9.024264], [1.744089, 0.315259, 9.019077], [5.42342, -0.948848, 7.260176], [7.441126, -2.424913, 7.351801], [4.469365, 6.031338, 7.233268], [6.424324, 4.545831, 7.252835], [3.470106, 0.531292, 7.241222], [4.634017, 4.215354, 5.550681], [1.660671, 0.369544, 5.538263], [3.715418, -1.211149, 5.38779], [8.248359, 4.736471, 5.573382], [5.241099, 0.861313, 5.560771]]}}, {"cell": "Σ5(100) twist boundary with one Si", "site": "interstitial, 9 neighbours at 2.18–2.48 Å and the next at 3.07", "energy_from_the_grain_eV": 0.518, "dft_version": "0.2.0", "k_mesh": [4, 4, 2], "energy_eV": -513784.8272987635, "stress_GPa": [[0.0091, -0.0577, 0.4235], [-0.0577, 0.3383, 0.1435], [0.4235, 0.1435, -0.9805]], "total_site_moment_bohr_magnetons": 193.83, "start_made_by": "relaxation in the learned potential PET-OMat", "start_angstrom": {"symbols": ["Co", "Co", "Co", "Co", "Co", "Co", "Co", "Co", "Co", "Co", "Co", "Co", "Co", "Co", "Co", "Co", "Co", "Co", "Co", "Co", "Co", "Co", "Co", "Co", "Co", "Co", "Co", "Co", "Co", "Co", "Co", "Co", "Co", "Co", "Co", "Co", "Co", "Co", "Co", "Co", "Co", "Co", "Co", "Co", "Co", "Co", "Co", "Co", "Co", "Co", "Co", "Co", "Co", "Co", "Co", "Co", "Co", "Co", "Co", "Co", "Co", "Co", "Co", "Co", "Co", "Co", "Co", "Co", "Co", "Co", "Co", "Co", "Co", "Co", "Co", "Co", "Co", "Co", "Co", "Co", "Co", "Co", "Co", "Co", "Co", "Co", "Co", "Co", "Co", "Co", "Co", "Co", "Co", "Co", "Co", "Co", "Co", "Co", "Co", "Co", "Si"], "cell": [[7.453895, -2.484632, 0.0], [2.484632, 7.453895, 0.0], [0.041411, -0.082821, 18.012229]], "positions": [[7.39461, 2.642247, 14.448461], [2.345666, 2.612888, 14.593175], [2.341579, 5.021706, 14.581153], [4.904277, 2.560066, 14.523049], [7.326261, 0.169955, 14.482461], [8.594007, 3.866727, 16.251325], [3.651648, 3.880442, 16.240068], [6.146503, 1.403164, 16.274232], [1.118936, 1.389128, 16.26389], [1.12108, 3.863919, 16.298715], [2.344976, 7.694233, 0.013296], [7.303036, 0.22798, 0.015302], [7.314133, 2.742366, 0.00561], [2.344492, 2.72304, 0.010207], [2.358677, 5.193282, 0.006058], [1.087053, 1.486061, 1.7912], [1.090201, 3.946482, 1.713439], [8.586906, 3.978405, 1.719281], [3.613758, 3.959752, 1.799381], [6.083884, 1.480438, 1.755906], [2.33042, 2.709672, 3.447706], [2.302741, 5.151169, 3.440713], [2.414633, 7.634553, 3.575129], [7.27111, 0.327382, 3.575355], [7.4105, 2.759132, 3.428681], [2.719649, 5.687597, 12.428434], [7.374753, -1.057032, 12.441851], [5.931128, 4.124599, 12.878507], [8.841452, 0.958483, 12.58902], [3.465863, 1.46627, 12.749043], [7.190125, 0.709354, 10.614855], [1.696369, 1.7319, 10.774171], [8.693909, 2.77387, 10.586683], [3.075856, 3.723317, 10.674472], [7.610651, -2.693333, 10.604662], [8.89448, 0.993753, 8.932546], [3.417769, 1.995656, 8.998524], [2.969471, 5.473328, 8.952353], [7.387461, -0.969914, 8.944316], [6.857406, 2.523931, 8.985409], [3.158865, 3.721047, 7.171535], [5.115985, 2.25092, 7.269327], [7.153114, 0.772245, 7.258027], [1.686988, 1.764502, 7.185902], [8.627361, 2.752491, 7.239443], [7.369876, -0.990002, 5.534596], [6.807751, 2.496041, 5.559799], [8.845171, 1.093956, 5.407756], [3.433133, 1.903203, 5.397296], [2.986653, 5.524082, 5.542808], [2.464976, 0.213404, 14.614776], [7.342274, 5.143173, 14.577443], [4.845546, 0.118348, 14.626002], [2.452027, 7.520809, 14.404316], [4.7598, 5.334954, 14.45352], [3.653171, 1.410894, 16.339629], [6.142909, -1.107617, 16.255632], [3.600707, 6.374938, 16.299242], [6.10115, 3.89344, 16.207354], [6.087366, 6.356067, 16.32711], [4.8565, 2.740044, 0.005828], [4.815177, 5.193911, 0.00551], [2.336402, 0.253077, 0.021149], [7.316398, 5.184724, 0.002425], [4.862785, 0.21864, 0.009827], [6.059345, 3.971102, 1.795015], [6.062496, 6.425957, 1.703198], [3.624672, 1.500601, 1.70497], [6.097695, -1.014185, 1.801613], [3.59275, 6.44586, 1.754799], [7.300297, 5.194335, 3.451816], [4.78613, 0.18326, 3.431191], [4.89886, 2.663371, 3.5709], [4.785096, 5.303579, 3.574343], [2.443708, 0.27708, 3.413313], [5.683734, 0.64216, 12.535135], [3.729487, 3.726081, 12.886276], [1.74933, -0.077236, 12.439476], [3.958286, -1.082939, 12.69367], [8.32229, 4.543615, 12.501079], [4.676068, 5.592248, 10.884196], [6.688582, 4.299428, 10.632396], [3.68003, 0.256208, 10.705903], [5.649879, -1.186264, 10.753219], [5.075618, 2.364911, 10.875083], [3.897972, -1.466218, 8.986253], [8.370404, 4.512222, 8.933195], [5.395738, 0.532925, 8.995386], [4.88355, 3.991168, 8.979971], [1.943831, 0.016021, 9.000172], [5.62693, -1.226831, 7.179592], [7.616808, -2.72203, 7.251531], [4.690807, 5.739672, 7.256445], [6.641071, 4.263699, 7.192013], [3.660459, 0.274813, 7.217039], [4.889236, 3.977709, 5.52348], [1.839879, 0.002019, 5.543061], [3.880472, -1.389123, 5.403317], [8.401532, 4.389563, 5.409109], [5.472491, 0.566621, 5.531478], [7.129425, 2.40951, 12.167805]]}, "relaxed_by_dft_angstrom": {"symbols": ["Co", "Co", "Co", "Co", "Co", "Co", "Co", "Co", "Co", "Co", "Co", "Co", "Co", "Co", "Co", "Co", "Co", "Co", "Co", "Co", "Co", "Co", "Co", "Co", "Co", "Co", "Co", "Co", "Co", "Co", "Co", "Co", "Co", "Co", "Co", "Co", "Co", "Co", "Co", "Co", "Co", "Co", "Co", "Co", "Co", "Co", "Co", "Co", "Co", "Co", "Co", "Co", "Co", "Co", "Co", "Co", "Co", "Co", "Co", "Co", "Co", "Co", "Co", "Co", "Co", "Co", "Co", "Co", "Co", "Co", "Co", "Co", "Co", "Co", "Co", "Co", "Co", "Co", "Co", "Co", "Co", "Co", "Co", "Co", "Co", "Co", "Co", "Co", "Co", "Co", "Co", "Co", "Co", "Co", "Co", "Co", "Co", "Co", "Co", "Co", "Si"], "cell": [[7.453895, -2.484632, 0.0], [2.484632, 7.453895, 0.0], [0.041411, -0.082821, 18.012229]], "positions": [[7.381655, 2.65558, 14.463826], [2.369451, 2.628922, 14.604505], [2.344737, 5.029736, 14.579845], [4.922758, 2.561567, 14.550207], [7.334182, 0.153817, 14.481563], [8.599949, 3.86437, 16.25922], [3.656104, 3.878582, 16.245394], [6.147568, 1.39836, 16.275195], [1.122826, 1.38303, 16.255082], [1.128231, 3.865441, 16.305876], [2.35313, 7.693236, 0.013738], [7.307817, 0.221346, 0.015068], [7.312017, 2.737077, 0.002928], [2.348755, 2.723606, 0.007921], [2.356378, 5.191706, 0.005646], [1.090961, 1.484681, 1.792606], [1.092852, 3.947991, 1.703608], [8.58839, 3.977122, 1.708568], [3.617138, 3.958797, 1.801316], [6.085516, 1.476213, 1.751562], [2.36005, 2.715286, 3.44074], [2.287165, 5.154439, 3.442498], [2.418679, 7.615771, 3.5747], [7.283177, 0.323422, 3.570401], [7.397475, 2.770975, 3.429767], [2.665959, 5.658871, 12.418077], [7.385591, -1.034655, 12.41859], [5.937899, 4.092908, 12.876354], [8.817063, 0.933925, 12.560158], [3.420101, 1.48408, 12.763363], [7.199668, 0.726747, 10.602377], [1.693592, 1.711936, 10.765751], [8.697296, 2.773829, 10.573249], [3.053608, 3.707332, 10.702148], [7.605582, -2.69196, 10.596656], [8.896737, 0.997881, 8.921558], [3.413085, 1.993023, 8.988571], [2.955892, 5.465058, 8.949597], [7.395527, -0.970589, 8.942315], [6.857762, 2.534114, 8.981209], [3.161103, 3.721796, 7.176135], [5.114671, 2.257408, 7.283371], [7.149761, 0.777807, 7.269404], [1.689925, 1.765451, 7.185115], [8.625986, 2.754585, 7.239625], [7.38338, -0.977353, 5.54493], [6.80064, 2.484229, 5.558166], [8.829711, 1.103851, 5.413173], [3.42822, 1.91359, 5.406521], [2.990456, 5.508995, 5.540462], [2.447086, 0.204386, 14.609777], [7.36083, 5.137985, 14.587211], [4.833923, 0.141955, 14.610365], [2.44322, 7.514805, 14.394619], [4.780785, 5.294062, 14.48933], [3.651843, 1.406626, 16.337597], [6.142441, -1.105349, 16.243066], [3.604772, 6.373662, 16.291687], [6.103887, 3.892078, 16.223572], [6.095129, 6.358603, 16.325836], [4.861074, 2.732752, 0.006447], [4.817601, 5.19494, 0.005795], [2.332264, 0.248885, 0.019042], [7.328125, 5.196433, 0.002463], [4.859468, 0.216301, 0.009274], [6.063681, 3.969066, 1.791836], [6.066294, 6.426671, 1.697276], [3.623268, 1.498278, 1.697381], [6.102073, -1.016103, 1.805485], [3.592983, 6.44691, 1.752639], [7.323339, 5.198438, 3.444747], [4.772591, 0.187748, 3.43621], [4.904863, 2.64732, 3.566065], [4.793, 5.295796, 3.566352], [2.432558, 0.287026, 3.419803], [5.669063, 0.64514, 12.51953], [3.748194, 3.73902, 12.883195], [1.74326, -0.107601, 12.43678], [3.953942, -1.083742, 12.697629], [8.315431, 4.581688, 12.479801], [4.662797, 5.59514, 10.888746], [6.702718, 4.326425, 10.653179], [3.674301, 0.250967, 10.730154], [5.651021, -1.163796, 10.744207], [5.087398, 2.362541, 10.858311], [3.902066, -1.454226, 8.980848], [8.366353, 4.519862, 8.925465], [5.394648, 0.533216, 8.989595], [4.886891, 3.994233, 8.988664], [1.936584, 0.0036, 8.991023], [5.622186, -1.223913, 7.179377], [7.617458, -2.723363, 7.264156], [4.686419, 5.735725, 7.270403], [6.635224, 4.267395, 7.195887], [3.658931, 0.274351, 7.225588], [4.903461, 3.990785, 5.529124], [1.835163, -0.010413, 5.545807], [3.864792, -1.377302, 5.408828], [8.395413, 4.399569, 5.418214], [5.473219, 0.5535, 5.534274], [7.154268, 2.422164, 12.171013]]}}], "run_times": ["r²SCAN equation of state in the DFT code (1 atoms): 20 s on 16 vCPUs (Intel Xeon).", "vibrations with the learned potential PET-OMat (108 atoms): 93 s on 16 vCPUs (AMD EPYC).", "search for sites, and vibrations, with the learned potential PET-OMat, 4 runs (88 to 108 atoms): 96 to 294 s each on 16 vCPUs (AMD EPYC, Intel Xeon).", "r²SCAN relaxation, 2 runs (108 atoms): 507 to 1,305 s each on 16 vCPUs (AMD EPYC, Intel Xeon).", "search for the boundary's structure with the learned potential PET-OMat, 3 runs (88 to 100 atoms): 51 to 63 s each on 16 vCPUs (AMD EPYC).", "r²SCAN relaxation, 13 runs (88 to 101 atoms): 666 to 4,614 s each on 60 vCPUs (AMD EPYC, Intel Xeon)."]}